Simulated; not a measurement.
{"series": "The resistance that C adds to conductors' grain boundaries", "what_changes": "the conductor and its boundary, and with them the coverage, which is the calculated one nearest 3 guests per nm²", "about": "These values are gathered from the members' own records, and the series may have further members that aren't given here. A pair of members is compared in the methods that have both. The methods disagree on it if two put it in opposite orders, each by more than any stated margin, and it's otherwise too close to tell if one is within that margin. Signs are counted likewise. A percentage is null where the mean size is within the margin. Agreement between methods doesn't show that they're right.", "quantities": [{"quantity": "the added specific resistance, in fΩ m²", "methods_and_checks": [{"for": ["C at the Σ11 (113)[1-10] symmetric tilt boundary of Cu (fcc), 3.14 per nm²", "C at the Σ11 (332)[1-10] symmetric tilt boundary of Cu (fcc), 3.34 per nm²", "C at the Σ13 (320)[001] symmetric tilt boundary of Cu (fcc), 4.34 per nm²", "C at the Σ13 (431)[-111] symmetric tilt boundary of Cu (fcc), 3.07 per nm²", "C at the Σ13 (510)[001] symmetric tilt boundary of Cu (fcc), 3.07 per nm²", "C at the Σ17 (410)[001] symmetric tilt boundary of Cu (fcc), 3.79 per nm²", "C at the Σ19 (331)[1-10] symmetric tilt boundary of Cu (fcc), 3.59 per nm²", "C at the Σ27 (115)[1-10] symmetric tilt boundary of Cu (fcc), 3.01 per nm²", "C at the Σ3 (111)[1-10] symmetric tilt boundary of Cu (fcc), 3.01 per nm²", "C at the Σ3 (112)[1-10] symmetric tilt boundary of Cu (fcc), 3.19 per nm²", "C at the Σ5 (001) twist boundary of Cu (fcc), 3.13 per nm²", "C at the Σ5 (210)[001] symmetric tilt boundary of Cu (fcc), 3.5 per nm²", "C at the Σ5 (310)[001] symmetric tilt boundary of Cu (fcc), 2.47 per nm²", "C at the Σ7 (111) twist boundary of Cu (fcc), 2.58 per nm²", "C at the Σ7 (321)[-111] symmetric tilt boundary of Cu (fcc), 4.18 per nm²", "C at the Σ9 (111)/(-1-15)[1-10] asymmetric tilt boundary of Cu (fcc), 3.01 per nm²", "C at the Σ9 (114)[1-10] symmetric tilt boundary of Cu (fcc), 3.69 per nm²", "C at the Σ9 (221)[1-10] symmetric tilt boundary of Cu (fcc), 2.61 per nm²", "C as an interstitial at the (011) twin boundary of NiSi (MnP type), 3.01 per nm²", "C as an interstitial at the (011) twin boundary of TiSi2 (C54), 3.53 per nm²", "C as an interstitial at the (101) twin boundary of NiSi (MnP type), 0.99 per nm²", "C as an interstitial at the (101) twin boundary of TiSi2 (C54), 2.49 per nm²", "C as an interstitial at the (101)[010] symmetric tilt boundary of CuAl2 (θ phase), 4.34 per nm²", "C as an interstitial at the (110) twin boundary of NiSi (MnP type), 2.94 per nm²", "C as an interstitial at the (111) twin boundary of NiSi (MnP type), 2.63 per nm²", "C as an interstitial at the (112)[1-10] symmetric tilt boundary of CuAl2 (θ phase), 1.21 per nm²", "C as an interstitial at the (113) twin boundary of TiSi2 (C54), 2.79 per nm²", "C as an interstitial at the (131) twin boundary of TiSi2 (C54), 2.74 per nm²", "C as an interstitial at the (211) twin boundary of CuAl2 (θ phase), 2.71 per nm²", "C as an interstitial at the Σ11 (113)[1-10] symmetric tilt boundary of Al3Sc (L12), 1.81 per nm²", "C as an interstitial at the Σ11 (113)[1-10] symmetric tilt boundary of CoSi2 (fluorite), 2.13 per nm²", "C as an interstitial at the Σ3 (111)[1-10] symmetric tilt boundary of NiAl (CsCl type), 3.52 per nm²", "C as an interstitial at the Σ3 (111)[1-10] symmetric tilt boundary of RuAl (CsCl type), 3.24 per nm²", "C as an interstitial at the Σ3 (112)[1-10] symmetric tilt boundary of Al3Sc (L12), 1.22 per nm²", "C as an interstitial at the Σ3 (112)[1-10] symmetric tilt boundary of CoSi2 (fluorite), 0.96 per nm²", "C as an interstitial at the Σ3 (112)[1-10] symmetric tilt boundary of NiAl (CsCl type), 2.49 per nm²", "C as an interstitial at the Σ3 (112)[1-10] symmetric tilt boundary of RuAl (CsCl type), 2.29 per nm²", "C as an interstitial at the Σ5 (210)[001] symmetric tilt boundary of Al3Sc (L12), 2.68 per nm²", "C as an interstitial at the Σ5 (210)[001] symmetric tilt boundary of NiAl (CsCl type), 2.73 per nm²", "C as an interstitial at the Σ5 (210)[001] symmetric tilt boundary of RuAl (CsCl type), 2.51 per nm²", "C as an interstitial at the Σ5 (310)[001] symmetric tilt boundary of Al3Sc (L12), 1.89 per nm²", "C as an interstitial at the Σ5 (310)[001] symmetric tilt boundary of CoSi2 (fluorite), 1.12 per nm²", "C as an interstitial at the Σ5 (310)[001] symmetric tilt boundary of CuAl2 (θ phase), 2.2 per nm²", "C as an interstitial at the Σ5 (310)[001] symmetric tilt boundary of NiAl (CsCl type), 3.86 per nm²", "C as an interstitial at the Σ5 (310)[001] symmetric tilt boundary of RuAl (CsCl type), 3.55 per nm²", "C as an interstitial at the Σ7 (321)[-111] symmetric tilt boundary of NiAl (CsCl type), 3.26 per nm²", "C as an interstitial at the Σ7 (321)[-111] symmetric tilt boundary of RuAl (CsCl type), 3.0 per nm²", "C as an interstitial at the Σ9 (221)[1-10] symmetric tilt boundary of CoSi2 (fluorite), 2.36 per nm²", "C as an interstitial at the Σ9 (221)[1-10] symmetric tilt boundary of NiAl (CsCl type), 4.06 per nm²", "C as an interstitial at the Σ9 (221)[1-10] symmetric tilt boundary of RuAl (CsCl type), 3.75 per nm²", "C at the (10-11)[1-210] symmetric tilt boundary of Ru (hcp), 2.53 per nm²", "C at the (10-12)[1-210] symmetric tilt boundary of Ru (hcp), 2.92 per nm²", "C at the (10-13)[1-210] symmetric tilt boundary of Ru (hcp), 2.25 per nm²", "C at the (11-21)[1-100] symmetric tilt boundary of Ru (hcp), 2.39 per nm²", "C at the (11-22)[1-100] symmetric tilt boundary of Ru (hcp), 4.23 per nm²", "C at the (11-23)[1-100] symmetric tilt boundary of Ru (hcp), 3.63 per nm²", "C at the (11-24)[1-100] symmetric tilt boundary of Ru (hcp), 3.1 per nm²", "C at the (20-21)[1-210] symmetric tilt boundary of Ru (hcp), 4.18 per nm²", "C at the (21-31) twin boundary of Ru (hcp), 3.21 per nm²", "C at the Σ11 (113)[1-10] symmetric tilt boundary of Mo (bcc), 3.04 per nm²", "C at the Σ11 (113)[1-10] symmetric tilt boundary of Rh (fcc), 2.78 per nm²", "C at the Σ11 (332)[1-10] symmetric tilt boundary of Mo (bcc), 4.3 per nm²", "C at the Σ13 (431)[-111] symmetric tilt boundary of Mo (bcc), 3.95 per nm²", "C at the Σ13 (510)[001] symmetric tilt boundary of Mo (bcc), 3.95 per nm²", "C at the Σ17 (530)[001] symmetric tilt boundary of Mo (bcc), 3.46 per nm²", "C at the Σ19 (116)[1-10] symmetric tilt boundary of Mo (bcc), 3.27 per nm²", "C at the Σ3 (110) twist boundary of Mo (bcc), 2.37 per nm²", "C at the Σ3 (111)[1-10] symmetric tilt boundary of Mo (bcc), 2.91 per nm²", "C at the Σ3 (111)[1-10] symmetric tilt boundary of Rh (fcc), 3.2 per nm²", "C at the Σ3 (112)[1-10] symmetric tilt boundary of Mo (bcc), 2.74 per nm²", "C at the Σ3 (112)[1-10] symmetric tilt boundary of Rh (fcc), 2.83 per nm²", "C at the Σ5 (001) twist boundary of Mo (bcc), 2.01 per nm²", "C at the Σ5 (001) twist boundary of Rh (fcc), 2.77 per nm²", "C at the Σ5 (210)[001] symmetric tilt boundary of Mo (bcc), 1.13 per nm²", "C at the Σ5 (210)[001] symmetric tilt boundary of Rh (fcc), 3.1 per nm²", "C at the Σ5 (310)[001] symmetric tilt boundary of Mo (bcc), 3.19 per nm²", "C at the Σ5 (310)[001] symmetric tilt boundary of Rh (fcc), 4.38 per nm²", "C at the Σ7 (0001) twist boundary of Ru (hcp), 2.26 per nm²", "C at the Σ7 (21-30)[0001] symmetric tilt boundary of Ru (hcp), 3.28 per nm²", "C at the Σ7 (321)[-111] symmetric tilt boundary of Mo (bcc), 2.69 per nm²", "C at the Σ7 (321)[-111] symmetric tilt boundary of Rh (fcc), 3.7 per nm²", "C at the Σ9 (114)[1-10] symmetric tilt boundary of Mo (bcc), 2.37 per nm²", "C at the Σ9 (114)[1-10] symmetric tilt boundary of Rh (fcc), 3.26 per nm²", "C at the Σ9 (221)[1-10] symmetric tilt boundary of Mo (bcc), 3.36 per nm²", "C at the Σ9 (221)[1-10] symmetric tilt boundary of Rh (fcc), 2.31 per nm²", "C in place of Si at the (011) twin boundary of NiSi (MnP type), 3.01 per nm²", "C in place of Si at the (011) twin boundary of TiSi2 (C54), 3.53 per nm²", "C in place of Si at the (101) twin boundary of NiSi (MnP type), 1.98 per nm²", "C in place of Si at the (101) twin boundary of TiSi2 (C54), 2.49 per nm²", "C in place of Si at the (110) twin boundary of NiSi (MnP type), 2.94 per nm²", "C in place of Si at the (111) twin boundary of NiSi (MnP type), 2.63 per nm²", "C in place of Si at the (113) twin boundary of TiSi2 (C54), 1.4 per nm²", "C in place of Si at the (131) twin boundary of TiSi2 (C54), 2.74 per nm²", "C in place of Si at the Σ11 (113)[1-10] symmetric tilt boundary of CoSi2 (fluorite), 2.13 per nm²", "C in place of Si at the Σ3 (112)[1-10] symmetric tilt boundary of CoSi2 (fluorite), 2.89 per nm²", "C in place of Si at the Σ5 (310)[001] symmetric tilt boundary of CoSi2 (fluorite), 1.12 per nm²", "C in place of Si at the Σ9 (221)[1-10] symmetric tilt boundary of CoSi2 (fluorite), 2.36 per nm²"], "about": "Landauer transmission from plane-wave DFT, in r²SCAN, PBEsol and LAK (the meta-GGA of Lebeda, Aschebrock and Kümmel), across one flat, ordered boundary that r²SCAN relaxed from potentials' proposals. The resistance leaves out the perfect crystals' ballistic one. We found no usable measurement of what a known amount of an impurity adds to a boundary's resistance. On elemental metals' clean boundaries this method missed its lab check, as in earlier studies, since real polycrystals resisted up to several times as much. The guests are an ordered array, relaxed from the lowest site that a dilute search found."}, {"for": ["C at the Σ11 (113)[1-10] symmetric tilt boundary of Ir (fcc), 2.72 per nm²", "C at the Σ11 (332)[1-10] symmetric tilt boundary of W (bcc), 4.25 per nm²", "C at the Σ13 (431)[-111] symmetric tilt boundary of W (bcc), 3.91 per nm²", "C at the Σ13 (510)[001] symmetric tilt boundary of W (bcc), 3.91 per nm²", "C at the Σ17 (530)[001] symmetric tilt boundary of W (bcc), 3.42 per nm²", "C at the Σ19 (116)[1-10] symmetric tilt boundary of W (bcc), 3.23 per nm²", "C at the Σ3 (110) twist boundary of W (bcc), 2.35 per nm²", "C at the Σ3 (111)[1-10] symmetric tilt boundary of Ir (fcc), 3.12 per nm²", "C at the Σ3 (111)[1-10] symmetric tilt boundary of W (bcc), 2.87 per nm²", "C at the Σ3 (112)[1-10] symmetric tilt boundary of Ir (fcc), 2.76 per nm²", "C at the Σ3 (112)[1-10] symmetric tilt boundary of W (bcc), 2.71 per nm²", "C at the Σ5 (001) twist boundary of Ir (fcc), 2.71 per nm²", "C at the Σ5 (001) twist boundary of W (bcc), 1.99 per nm²", "C at the Σ5 (210)[001] symmetric tilt boundary of Ir (fcc), 3.03 per nm²", "C at the Σ5 (210)[001] symmetric tilt boundary of W (bcc), 1.11 per nm²", "C at the Σ5 (310)[001] symmetric tilt boundary of Ir (fcc), 4.28 per nm²", "C at the Σ5 (310)[001] symmetric tilt boundary of W (bcc), 3.15 per nm²", "C at the Σ7 (321)[-111] symmetric tilt boundary of Ir (fcc), 3.62 per nm²", "C at the Σ7 (321)[-111] symmetric tilt boundary of W (bcc), 2.66 per nm²", "C at the Σ9 (114)[1-10] symmetric tilt boundary of Ir (fcc), 3.19 per nm²", "C at the Σ9 (114)[1-10] symmetric tilt boundary of W (bcc), 2.35 per nm²", "C at the Σ9 (221)[1-10] symmetric tilt boundary of Ir (fcc), 2.25 per nm²"], "about": "Landauer transmission from plane-wave DFT, in r²SCAN, PBEsol, LAK (the meta-GGA of Lebeda, Aschebrock and Kümmel) and PBEsol+SOC (with spin–orbit coupling), across one flat, ordered boundary that r²SCAN relaxed from potentials' proposals. The resistance leaves out the perfect crystals' ballistic one. We found no usable measurement of what a known amount of an impurity adds to a boundary's resistance. On elemental metals' clean boundaries this method missed its lab check, as in earlier studies, since real polycrystals resisted up to several times as much. The guests are an ordered array, relaxed from the lowest site that a dilute search found."}], "members": [{"member": "C at the Σ11 (113)[1-10] symmetric tilt boundary of Cu (fcc), 3.14 per nm²", "note": "The clean boundary has 0.065 fΩ m² in r²SCAN.", "r²SCAN": 0.38, "PBEsol": 0.373, "LAK": 0.396}, {"member": "C at the Σ11 (332)[1-10] symmetric tilt boundary of Cu (fcc), 3.34 per nm²", "note": "The clean boundary has 0.183 fΩ m² in r²SCAN. In r²SCAN and PBEsol and LAK this cell or the clean one lacks the second, refined self-consistent run, so their difference is less sure.", "r²SCAN": 0.188, "PBEsol": 0.182, "LAK": 0.198}, {"member": "C at the Σ13 (320)[001] symmetric tilt boundary of Cu (fcc), 4.34 per nm²", "note": "The clean boundary has 0.117 fΩ m² in r²SCAN. In r²SCAN and PBEsol and LAK this cell or the clean one lacks the second, refined self-consistent run, so their difference is less sure.", "r²SCAN": 0.522, "PBEsol": 0.51, "LAK": 0.554}, {"member": "C at the Σ13 (431)[-111] symmetric tilt boundary of Cu (fcc), 3.07 per nm²", "note": "The clean boundary has 0.141 fΩ m² in r²SCAN. From its start at the searched site the grains slid by 0.6 Å, and neighbours' distances changed by up to 0.4 Å. So the boundary has changed its form, and the added resistance includes that. In r²SCAN and PBEsol and LAK this cell or the clean one lacks the second, refined self-consistent run, so their difference is less sure.", "r²SCAN": 0.39, "PBEsol": 0.383, "LAK": 0.406}, {"member": "C at the Σ13 (510)[001] symmetric tilt boundary of Cu (fcc), 3.07 per nm²", "note": "The clean boundary has 0.112 fΩ m² in r²SCAN. In r²SCAN and PBEsol and LAK this cell or the clean one lacks the second, refined self-consistent run, so their difference is less sure.", "r²SCAN": 0.311, "PBEsol": 0.303, "LAK": 0.325}, {"member": "C at the Σ17 (410)[001] symmetric tilt boundary of Cu (fcc), 3.79 per nm²", "note": "The clean boundary has 0.129 fΩ m² in r²SCAN. In r²SCAN and PBEsol and LAK this cell or the clean one lacks the second, refined self-consistent run, so their difference is less sure.", "r²SCAN": 0.41, "PBEsol": 0.397, "LAK": 0.431}, {"member": "C at the Σ19 (331)[1-10] symmetric tilt boundary of Cu (fcc), 3.59 per nm²", "note": "The clean boundary has 0.255 fΩ m² in r²SCAN. In r²SCAN and PBEsol and LAK this cell or the clean one lacks the second, refined self-consistent run, so their difference is less sure.", "r²SCAN": 0.144, "PBEsol": 0.135, "LAK": 0.153}, {"member": "C at the Σ27 (115)[1-10] symmetric tilt boundary of Cu (fcc), 3.01 per nm²", "note": "The clean boundary has 0.121 fΩ m² in r²SCAN. The bicrystal in which it was searched was distorted even in its grains' middles, so thicker grains may have another form. From its start at the searched site the grains slid by 0.6 Å, and neighbours' distances changed by up to 1.1 Å. So the boundary has changed its form, and the added resistance includes that. In r²SCAN and PBEsol and LAK this cell or the clean one lacks the second, refined self-consistent run, so their difference is less sure.", "r²SCAN": 0.237, "PBEsol": 0.234, "LAK": 0.245}, {"member": "C at the Σ3 (111)[1-10] symmetric tilt boundary of Cu (fcc), 3.01 per nm²", "note": "The clean boundary has 0.0266 fΩ m² in r²SCAN. In r²SCAN the guest hardly binds to this boundary, if at all, so it wouldn't gather there. Its site lies 1.0 Å from the plane.", "r²SCAN": 0.361, "PBEsol": 0.35, "LAK": 0.381}, {"member": "C at the Σ3 (112)[1-10] symmetric tilt boundary of Cu (fcc), 3.19 per nm²", "note": "The clean boundary has 0.105 fΩ m² in r²SCAN. In r²SCAN and PBEsol and LAK this cell or the clean one lacks the second, refined self-consistent run, so their difference is less sure.", "r²SCAN": 0.291, "PBEsol": 0.282, "LAK": 0.306}, {"member": "C at the Σ5 (001) twist boundary of Cu (fcc), 3.13 per nm²", "note": "The clean boundary has 0.158 fΩ m² in r²SCAN. From its start at the searched site the grains slid by 0.8 Å, and neighbours' distances changed by up to 0.6 Å. So the boundary has changed its form, and the added resistance includes that. In r²SCAN and PBEsol and LAK this cell or the clean one lacks the second, refined self-consistent run, so their difference is less sure.", "r²SCAN": 0.329, "PBEsol": 0.315, "LAK": 0.348}, {"member": "C at the Σ5 (210)[001] symmetric tilt boundary of Cu (fcc), 3.5 per nm²", "note": "The clean boundary has 0.142 fΩ m² in r²SCAN.", "r²SCAN": 0.264, "PBEsol": 0.26, "LAK": 0.273}, {"member": "C at the Σ5 (310)[001] symmetric tilt boundary of Cu (fcc), 2.47 per nm²", "note": "The clean boundary has 0.153 fΩ m² in r²SCAN.", "r²SCAN": 0.336, "PBEsol": 0.328, "LAK": 0.349}, {"member": "C at the Σ7 (111) twist boundary of Cu (fcc), 2.58 per nm²", "note": "The clean boundary has 0.104 fΩ m² in r²SCAN. From its start at the searched site the grains slid by 0.1 Å, and neighbours' distances changed by up to 1.6 Å. So the boundary has changed its form, and the added resistance includes that. In r²SCAN and PBEsol and LAK this cell or the clean one lacks the second, refined self-consistent run, so their difference is less sure.", "r²SCAN": 0.288, "PBEsol": 0.281, "LAK": 0.303}, {"member": "C at the Σ7 (321)[-111] symmetric tilt boundary of Cu (fcc), 4.18 per nm²", "note": "The clean boundary has 0.157 fΩ m² in r²SCAN. In r²SCAN and PBEsol and LAK this cell or the clean one lacks the second, refined self-consistent run, so their difference is less sure.", "r²SCAN": 0.386, "PBEsol": 0.377, "LAK": 0.404}, {"member": "C at the Σ9 (111)/(-1-15)[1-10] asymmetric tilt boundary of Cu (fcc), 3.01 per nm²", "note": "The clean boundary has 0.143 fΩ m² in r²SCAN. A lower candidate was set aside, since its grains had distorted to their middles or its relaxation hadn't ended. In r²SCAN and PBEsol and LAK this cell or the clean one lacks the second, refined self-consistent run, so their difference is less sure.", "r²SCAN": 0.231, "PBEsol": 0.227, "LAK": 0.24}, {"member": "C at the Σ9 (114)[1-10] symmetric tilt boundary of Cu (fcc), 3.69 per nm²", "note": "The clean boundary has 0.118 fΩ m² in r²SCAN. Few or none of the search's random starts led straight to this form, so a lower one may well exist. From its start at the searched site the grains slid by 0.8 Å, and neighbours' distances changed by up to 0.9 Å. So the boundary has changed its form, and the added resistance includes that. In r²SCAN and PBEsol and LAK this cell or the clean one lacks the second, refined self-consistent run, so their difference is less sure.", "r²SCAN": 0.285, "PBEsol": 0.282, "LAK": 0.293}, {"member": "C at the Σ9 (221)[1-10] symmetric tilt boundary of Cu (fcc), 2.61 per nm²", "note": "The clean boundary has 0.248 fΩ m² in r²SCAN.", "r²SCAN": 0.158, "PBEsol": 0.149, "LAK": 0.172}, {"member": "C as an interstitial at the (011) twin boundary of NiSi (MnP type), 3.01 per nm²", "note": "The clean boundary has 1.84 fΩ m² in r²SCAN. In r²SCAN and PBEsol and LAK this cell or the clean one lacks the second, refined self-consistent run, so their difference is less sure.", "r²SCAN": 0.02, "PBEsol": 0.02, "LAK": 0.01}, {"member": "C as an interstitial at the (011) twin boundary of TiSi2 (C54), 3.53 per nm²", "note": "The clean boundary has 0.824 fΩ m² in r²SCAN.", "r²SCAN": 1.23, "PBEsol": 1.23, "LAK": 1.21}, {"member": "C as an interstitial at the (101) twin boundary of NiSi (MnP type), 0.99 per nm²", "note": "The clean boundary has 1.67 fΩ m² in r²SCAN. Few or none of the search's random starts led straight to this form, so a lower one may well exist. In r²SCAN and PBEsol and LAK this cell or the clean one lacks the second, refined self-consistent run, so their difference is less sure. In LAK: a crystal's potential in the slab strays from its bulk's by over 0.15 eV somewhere, so the slab may be too short.", "r²SCAN": 0.37, "PBEsol": 0.33, "LAK": 0.4}, {"member": "C as an interstitial at the (101) twin boundary of TiSi2 (C54), 2.49 per nm²", "note": "The clean boundary has 0.982 fΩ m² in r²SCAN. In r²SCAN and PBEsol and LAK this cell or the clean one lacks the second, refined self-consistent run, so their difference is less sure.", "r²SCAN": 0.436, "PBEsol": 0.468, "LAK": 0.426}, {"member": "C as an interstitial at the (101)[010] symmetric tilt boundary of CuAl2 (θ phase), 4.34 per nm²", "note": "The clean boundary has 0.67 fΩ m² in r²SCAN. ", "r²SCAN": 0.441, "PBEsol": 0.376, "LAK": 0.473}, {"member": "C as an interstitial at the (110) twin boundary of NiSi (MnP type), 2.94 per nm²", "note": "The clean boundary has 1.17 fΩ m² in r²SCAN.", "r²SCAN": 1.19, "PBEsol": 1.13, "LAK": 1.24}, {"member": "C as an interstitial at the (111) twin boundary of NiSi (MnP type), 2.63 per nm²", "note": "The clean boundary has 1.55 fΩ m² in r²SCAN. The methods differ by more than twofold on what the guest adds, so its size is unsettled. In r²SCAN and PBEsol and LAK this cell or the clean one lacks the second, refined self-consistent run, so their difference is less sure.", "r²SCAN": -0.12, "PBEsol": -0.04, "LAK": -0.17}, {"member": "C as an interstitial at the (112)[1-10] symmetric tilt boundary of CuAl2 (θ phase), 1.21 per nm²", "note": "The clean boundary has 0.588 fΩ m² in r²SCAN. Its disturbed atoms lie in separate layers, or spread over more than 9 Å, so it may include a fault beside the named boundary, and its values are those of the whole. Few or none of the search's random starts led straight to this form, so a lower one may well exist. In r²SCAN and PBEsol and LAK this cell or the clean one lacks the second, refined self-consistent run, so their difference is less sure.", "r²SCAN": 0.206, "PBEsol": 0.196, "LAK": 0.212}, {"member": "C as an interstitial at the (113) twin boundary of TiSi2 (C54), 2.79 per nm²", "note": "The clean boundary has 1.67 fΩ m² in r²SCAN. In r²SCAN and PBEsol and LAK this cell or the clean one lacks the second, refined self-consistent run, so their difference is less sure.", "r²SCAN": 0.28, "PBEsol": 0.26, "LAK": 0.27}, {"member": "C as an interstitial at the (131) twin boundary of TiSi2 (C54), 2.74 per nm²", "note": "The clean boundary has 1.94 fΩ m² in r²SCAN. In r²SCAN and PBEsol and LAK this cell or the clean one lacks the second, refined self-consistent run, so their difference is less sure.", "r²SCAN": -0.34, "PBEsol": -0.34, "LAK": -0.32}, {"member": "C as an interstitial at the (211) twin boundary of CuAl2 (θ phase), 2.71 per nm²", "note": "The clean boundary has 0.914 fΩ m² in r²SCAN. Its disturbed atoms lie in separate layers, or spread over more than 9 Å, so it may include a fault beside the named boundary, and its values are those of the whole. From its start at the searched site the grains slid by 0.5 Å, and neighbours' distances changed by up to 0.4 Å. So the boundary has changed its form, and the added resistance includes that. In r²SCAN and PBEsol and LAK this cell or the clean one lacks the second, refined self-consistent run, so their difference is less sure.", "r²SCAN": 0.203, "PBEsol": 0.174, "LAK": 0.207}, {"member": "C as an interstitial at the Σ11 (113)[1-10] symmetric tilt boundary of Al3Sc (L12), 1.81 per nm²", "note": "The clean boundary has 1.74 fΩ m² in r²SCAN. In r²SCAN and PBEsol and LAK this cell or the clean one lacks the second, refined self-consistent run, so their difference is less sure.", "r²SCAN": 0.25, "PBEsol": 0.23, "LAK": 0.25}, {"member": "C as an interstitial at the Σ11 (113)[1-10] symmetric tilt boundary of CoSi2 (fluorite), 2.13 per nm²", "note": "The clean boundary has 1.99 fΩ m² in r²SCAN. In r²SCAN and PBEsol and LAK this cell or the clean one lacks the second, refined self-consistent run, so their difference is less sure.", "r²SCAN": 0.37, "PBEsol": 0.45, "LAK": 0.3}, {"member": "C as an interstitial at the Σ3 (111)[1-10] symmetric tilt boundary of NiAl (CsCl type), 3.52 per nm²", "note": "The clean boundary has 0.7 fΩ m² in r²SCAN. In r²SCAN and PBEsol and LAK this cell or the clean one lacks the second, refined self-consistent run, so their difference is less sure.", "r²SCAN": 0.092, "PBEsol": 0.082, "LAK": 0.105}, {"member": "C as an interstitial at the Σ3 (111)[1-10] symmetric tilt boundary of RuAl (CsCl type), 3.24 per nm²", "note": "The clean boundary has 1.5 fΩ m² in r²SCAN. In r²SCAN the guest hardly binds to this boundary, if at all, so it wouldn't gather there. Its site lies 2.8 Å from the plane, inside a grain. The methods differ by more than twofold on what the guest adds, so its size is unsettled. In r²SCAN and PBEsol and LAK this cell or the clean one lacks the second, refined self-consistent run, so their difference is less sure.", "r²SCAN": 0.04, "PBEsol": -0.03, "LAK": 0.09}, {"member": "C as an interstitial at the Σ3 (112)[1-10] symmetric tilt boundary of Al3Sc (L12), 1.22 per nm²", "note": "The clean boundary has 1.78 fΩ m² in r²SCAN. In r²SCAN and PBEsol and LAK this cell or the clean one lacks the second, refined self-consistent run, so their difference is less sure. In the transmission's longer slab r²SCAN leaves a force of 0.11 eV/Å on a relaxed atom.", "r²SCAN": 0.11, "PBEsol": 0.12, "LAK": 0.12}, {"member": "C as an interstitial at the Σ3 (112)[1-10] symmetric tilt boundary of CoSi2 (fluorite), 0.96 per nm²", "note": "The clean boundary has 1.71 fΩ m² in r²SCAN. In r²SCAN and PBEsol and LAK this cell or the clean one lacks the second, refined self-consistent run, so their difference is less sure.", "r²SCAN": 0.06, "PBEsol": 0.09, "LAK": 0.04}, {"member": "C as an interstitial at the Σ3 (112)[1-10] symmetric tilt boundary of NiAl (CsCl type), 2.49 per nm²", "note": "The clean boundary has 0.29 fΩ m² in r²SCAN.", "r²SCAN": 0.22, "PBEsol": 0.222, "LAK": 0.215}, {"member": "C as an interstitial at the Σ3 (112)[1-10] symmetric tilt boundary of RuAl (CsCl type), 2.29 per nm²", "note": "The clean boundary has 0.655 fΩ m² in r²SCAN.", "r²SCAN": 0.189, "PBEsol": 0.197, "LAK": 0.179}, {"member": "C as an interstitial at the Σ5 (210)[001] symmetric tilt boundary of Al3Sc (L12), 2.68 per nm²", "note": "The clean boundary has 1.54 fΩ m² in r²SCAN.", "r²SCAN": 0.9, "PBEsol": 0.85, "LAK": 0.91}, {"member": "C as an interstitial at the Σ5 (210)[001] symmetric tilt boundary of NiAl (CsCl type), 2.73 per nm²", "note": "The clean boundary has 0.817 fΩ m² in r²SCAN. In r²SCAN and PBEsol and LAK this cell or the clean one lacks the second, refined self-consistent run, so their difference is less sure.", "r²SCAN": -0.033, "PBEsol": -0.019, "LAK": -0.038}, {"member": "C as an interstitial at the Σ5 (210)[001] symmetric tilt boundary of RuAl (CsCl type), 2.51 per nm²", "note": "The clean boundary has 1.81 fΩ m² in r²SCAN. In r²SCAN and PBEsol and LAK this cell or the clean one lacks the second, refined self-consistent run, so their difference is less sure. In the transmission's longer slab r²SCAN leaves a force of 0.16 eV/Å on a relaxed atom.", "r²SCAN": 0.14, "PBEsol": 0.1, "LAK": 0.2}, {"member": "C as an interstitial at the Σ5 (310)[001] symmetric tilt boundary of Al3Sc (L12), 1.89 per nm²", "note": "The clean boundary has 1.79 fΩ m² in r²SCAN. In r²SCAN and PBEsol and LAK this cell or the clean one lacks the second, refined self-consistent run, so their difference is less sure.", "r²SCAN": 0.52, "PBEsol": 0.44, "LAK": 0.56}, {"member": "C as an interstitial at the Σ5 (310)[001] symmetric tilt boundary of CoSi2 (fluorite), 1.12 per nm²", "note": "The clean boundary has 2.35 fΩ m² in r²SCAN. Few or none of the search's random starts led straight to this form, so a lower one may well exist. In r²SCAN and PBEsol and LAK this cell or the clean one lacks the second, refined self-consistent run, so their difference is less sure.", "r²SCAN": 0.94, "PBEsol": 0.83, "LAK": 1.05}, {"member": "C as an interstitial at the Σ5 (310)[001] symmetric tilt boundary of CuAl2 (θ phase), 2.2 per nm²", "note": "The clean boundary has 0.502 fΩ m² in r²SCAN. Its disturbed atoms lie in separate layers, or spread over more than 9 Å, so it may include a fault beside the named boundary, and its values are those of the whole. In r²SCAN and PBEsol and LAK this cell or the clean one lacks the second, refined self-consistent run, so their difference is less sure.", "r²SCAN": 0.388, "PBEsol": 0.384, "LAK": 0.398}, {"member": "C as an interstitial at the Σ5 (310)[001] symmetric tilt boundary of NiAl (CsCl type), 3.86 per nm²", "note": "The clean boundary has 0.574 fΩ m² in r²SCAN.", "r²SCAN": 0.321, "PBEsol": 0.323, "LAK": 0.318}, {"member": "C as an interstitial at the Σ5 (310)[001] symmetric tilt boundary of RuAl (CsCl type), 3.55 per nm²", "note": "The clean boundary has 2.39 fΩ m² in r²SCAN. From its start at the searched site the grains slid by 0.8 Å, and neighbours' distances changed by up to 0.5 Å. So the boundary has changed its form, and the added resistance includes that. In r²SCAN and PBEsol and LAK this cell or the clean one lacks the second, refined self-consistent run, so their difference is less sure. In the transmission's longer slab r²SCAN leaves a force of 0.11 eV/Å on a relaxed atom.", "r²SCAN": -0.32, "PBEsol": -0.34, "LAK": -0.26}, {"member": "C as an interstitial at the Σ7 (321)[-111] symmetric tilt boundary of NiAl (CsCl type), 3.26 per nm²", "note": "The clean boundary has 0.739 fΩ m² in r²SCAN. In r²SCAN and PBEsol and LAK this cell or the clean one lacks the second, refined self-consistent run, so their difference is less sure.", "r²SCAN": 0.103, "PBEsol": 0.109, "LAK": 0.082}, {"member": "C as an interstitial at the Σ7 (321)[-111] symmetric tilt boundary of RuAl (CsCl type), 3.0 per nm²", "note": "The clean boundary has 1.12 fΩ m² in r²SCAN. The methods differ by more than twofold on what the guest adds, so its size is unsettled. In r²SCAN and PBEsol and LAK this cell or the clean one lacks the second, refined self-consistent run, so their difference is less sure.", "r²SCAN": -0.01, "PBEsol": 0.04, "LAK": -0.06}, {"member": "C as an interstitial at the Σ9 (221)[1-10] symmetric tilt boundary of CoSi2 (fluorite), 2.36 per nm²", "note": "The clean boundary has 1.98 fΩ m² in r²SCAN. In r²SCAN and PBEsol and LAK this cell or the clean one lacks the second, refined self-consistent run, so their difference is less sure.", "r²SCAN": -0.37, "PBEsol": -0.32, "LAK": -0.4}, {"member": "C as an interstitial at the Σ9 (221)[1-10] symmetric tilt boundary of NiAl (CsCl type), 4.06 per nm²", "note": "The clean boundary has 1.11 fΩ m² in r²SCAN. Few or none of the search's random starts led straight to this form, so a lower one may well exist. In r²SCAN and PBEsol and LAK this cell or the clean one lacks the second, refined self-consistent run, so their difference is less sure.", "r²SCAN": 0.1, "PBEsol": 0.12, "LAK": 0.09}, {"member": "C as an interstitial at the Σ9 (221)[1-10] symmetric tilt boundary of RuAl (CsCl type), 3.75 per nm²", "note": "The clean boundary has 0.85 fΩ m² in r²SCAN. From its start at the searched site the grains slid by 0.4 Å, and neighbours' distances changed by up to 0.3 Å. So the boundary has changed its form, and the added resistance includes that. In r²SCAN and PBEsol and LAK this cell or the clean one lacks the second, refined self-consistent run, so their difference is less sure.", "r²SCAN": 0.653, "PBEsol": 0.627, "LAK": 0.665}, {"member": "C at the (10-11)[1-210] symmetric tilt boundary of Ru (hcp), 2.53 per nm²", "note": "The clean boundary has 0.284 fΩ m² in r²SCAN. In r²SCAN and PBEsol and LAK this cell or the clean one lacks the second, refined self-consistent run, so their difference is less sure.", "r²SCAN": 0.176, "PBEsol": 0.178, "LAK": 0.175}, {"member": "C at the (10-12)[1-210] symmetric tilt boundary of Ru (hcp), 2.92 per nm²", "note": "The clean boundary has 0.544 fΩ m² in r²SCAN. In r²SCAN and PBEsol and LAK this cell or the clean one lacks the second, refined self-consistent run, so their difference is less sure. In the transmission's longer slab r²SCAN leaves a force of 0.13 eV/Å on a relaxed atom.", "r²SCAN": 0.001, "PBEsol": 0.001, "LAK": -0.002}, {"member": "C at the (10-13)[1-210] symmetric tilt boundary of Ru (hcp), 2.25 per nm²", "note": "The clean boundary has 0.319 fΩ m² in r²SCAN. In r²SCAN and PBEsol and LAK this cell or the clean one lacks the second, refined self-consistent run, so their difference is less sure. In the transmission's longer slab r²SCAN leaves a force of 0.14 eV/Å on a relaxed atom.", "r²SCAN": 0.025, "PBEsol": 0.024, "LAK": 0.027}, {"member": "C at the (11-21)[1-100] symmetric tilt boundary of Ru (hcp), 2.39 per nm²", "note": "The clean boundary has 0.396 fΩ m² in r²SCAN.", "r²SCAN": 0.145, "PBEsol": 0.145, "LAK": 0.148}, {"member": "C at the (11-22)[1-100] symmetric tilt boundary of Ru (hcp), 4.23 per nm²", "note": "The clean boundary has 0.392 fΩ m² in r²SCAN. In r²SCAN and PBEsol and LAK this cell or the clean one lacks the second, refined self-consistent run, so their difference is less sure.", "r²SCAN": 0.02, "PBEsol": 0.021, "LAK": 0.017}, {"member": "C at the (11-23)[1-100] symmetric tilt boundary of Ru (hcp), 3.63 per nm²", "note": "The clean boundary has 0.649 fΩ m² in r²SCAN. In r²SCAN and PBEsol and LAK this cell or the clean one lacks the second, refined self-consistent run, so their difference is less sure. In the transmission's longer slab r²SCAN leaves a force of 0.14 eV/Å on a relaxed atom.", "r²SCAN": -0.04, "PBEsol": -0.04, "LAK": -0.04}, {"member": "C at the (11-24)[1-100] symmetric tilt boundary of Ru (hcp), 3.1 per nm²", "note": "The clean boundary has 0.743 fΩ m² in r²SCAN. In r²SCAN and PBEsol and LAK this cell or the clean one lacks the second, refined self-consistent run, so their difference is less sure. In the transmission's longer slab r²SCAN leaves a force of 0.19 eV/Å on a relaxed atom.", "r²SCAN": -0.136, "PBEsol": -0.137, "LAK": -0.132}, {"member": "C at the (20-21)[1-210] symmetric tilt boundary of Ru (hcp), 4.18 per nm²", "note": "The clean boundary has 0.466 fΩ m² in r²SCAN. In r²SCAN and PBEsol and LAK this cell or the clean one lacks the second, refined self-consistent run, so their difference is less sure. In the transmission's longer slab r²SCAN leaves a force of 0.15 eV/Å on a relaxed atom.", "r²SCAN": 0.048, "PBEsol": 0.046, "LAK": 0.05}, {"member": "C at the (21-31) twin boundary of Ru (hcp), 3.21 per nm²", "note": "The clean boundary has 0.767 fΩ m² in r²SCAN. In r²SCAN and PBEsol and LAK this cell or the clean one lacks the second, refined self-consistent run, so their difference is less sure.", "r²SCAN": -0.055, "PBEsol": -0.051, "LAK": -0.062}, {"member": "C at the Σ11 (113)[1-10] symmetric tilt boundary of Ir (fcc), 2.72 per nm²", "note": "The clean boundary has 0.286 fΩ m² in r²SCAN. In PBEsol+SOC this cell or the clean one lacks the second, refined self-consistent run, so their difference is less sure.", "r²SCAN": 0.062, "PBEsol": 0.062, "LAK": 0.062, "PBEsol+SOC": 0.06}, {"member": "C at the Σ11 (113)[1-10] symmetric tilt boundary of Mo (bcc), 3.04 per nm²", "note": "The clean boundary has 0.858 fΩ m² in r²SCAN. In r²SCAN and PBEsol and LAK this cell or the clean one lacks the second, refined self-consistent run, so their difference is less sure. In the transmission's longer slab r²SCAN leaves a force of 0.17 eV/Å on a relaxed atom.", "r²SCAN": 0.066, "PBEsol": 0.062, "LAK": 0.076}, {"member": "C at the Σ11 (113)[1-10] symmetric tilt boundary of Rh (fcc), 2.78 per nm²", "note": "The clean boundary has 0.194 fΩ m² in r²SCAN.", "r²SCAN": 0.04, "PBEsol": 0.037, "LAK": 0.045}, {"member": "C at the Σ11 (332)[1-10] symmetric tilt boundary of Mo (bcc), 4.3 per nm²", "note": "The clean boundary has 0.914 fΩ m² in r²SCAN. In r²SCAN and PBEsol and LAK this cell or the clean one lacks the second, refined self-consistent run, so their difference is less sure. In the transmission's longer slab r²SCAN leaves a force of 0.13 eV/Å on a relaxed atom.", "r²SCAN": 0.129, "PBEsol": 0.11, "LAK": 0.148}, {"member": "C at the Σ11 (332)[1-10] symmetric tilt boundary of W (bcc), 4.25 per nm²", "note": "The clean boundary has 1.74 fΩ m² in r²SCAN. The methods differ by more than twofold on what the guest adds, so its size is unsettled. In r²SCAN and PBEsol and LAK and PBEsol+SOC this cell or the clean one lacks the second, refined self-consistent run, so their difference is less sure. In the transmission's longer slab r²SCAN leaves a force of 0.12 eV/Å on a relaxed atom.", "r²SCAN": -0.12, "PBEsol": -0.02, "LAK": -0.33, "PBEsol+SOC": -0.25}, {"member": "C at the Σ13 (431)[-111] symmetric tilt boundary of Mo (bcc), 3.95 per nm²", "note": "The clean boundary has 0.811 fΩ m² in r²SCAN. From its start at the searched site the grains slid by 0.4 Å, and neighbours' distances changed by up to 0.4 Å. So the boundary has changed its form, and the added resistance includes that. In r²SCAN and PBEsol and LAK this cell or the clean one lacks the second, refined self-consistent run, so their difference is less sure. In the transmission's longer slab r²SCAN leaves a force of 0.12 eV/Å on a relaxed atom.", "r²SCAN": 0.042, "PBEsol": 0.035, "LAK": 0.049}, {"member": "C at the Σ13 (431)[-111] symmetric tilt boundary of W (bcc), 3.91 per nm²", "note": "The clean boundary has 1.48 fΩ m² in r²SCAN. From its start at the searched site the grains slid by 0.4 Å, and neighbours' distances changed by up to 0.5 Å. So the boundary has changed its form, and the added resistance includes that. The methods differ by more than twofold on what the guest adds, so its size is unsettled. In r²SCAN and PBEsol and LAK and PBEsol+SOC this cell or the clean one lacks the second, refined self-consistent run, so their difference is less sure. In the transmission's longer slab r²SCAN leaves a force of 0.12 eV/Å on a relaxed atom.", "r²SCAN": 0.03, "PBEsol": 0.06, "LAK": -0.16, "PBEsol+SOC": 0.08}, {"member": "C at the Σ13 (510)[001] symmetric tilt boundary of Mo (bcc), 3.95 per nm²", "note": "The clean boundary has 0.588 fΩ m² in r²SCAN. In r²SCAN and PBEsol and LAK this cell or the clean one lacks the second, refined self-consistent run, so their difference is less sure.", "r²SCAN": 0.296, "PBEsol": 0.252, "LAK": 0.343}, {"member": "C at the Σ13 (510)[001] symmetric tilt boundary of W (bcc), 3.91 per nm²", "note": "The clean boundary has 0.788 fΩ m² in r²SCAN. In r²SCAN and PBEsol and LAK and PBEsol+SOC this cell or the clean one lacks the second, refined self-consistent run, so their difference is less sure.", "r²SCAN": 0.693, "PBEsol": 0.566, "LAK": 0.781, "PBEsol+SOC": 0.623}, {"member": "C at the Σ17 (530)[001] symmetric tilt boundary of Mo (bcc), 3.46 per nm²", "note": "The clean boundary has 0.861 fΩ m² in r²SCAN. From its start at the searched site the grains slid by 0.4 Å, and neighbours' distances changed by up to 0.4 Å. So the boundary has changed its form, and the added resistance includes that. In r²SCAN and PBEsol and LAK this cell or the clean one lacks the second, refined self-consistent run, so their difference is less sure.", "r²SCAN": -0.03, "PBEsol": -0.015, "LAK": -0.063}, {"member": "C at the Σ17 (530)[001] symmetric tilt boundary of W (bcc), 3.42 per nm²", "note": "The clean boundary has 1.55 fΩ m² in r²SCAN. From its start at the searched site the grains slid by 0.4 Å, and neighbours' distances changed by up to 0.4 Å. So the boundary has changed its form, and the added resistance includes that. In r²SCAN and PBEsol and LAK and PBEsol+SOC this cell or the clean one lacks the second, refined self-consistent run, so their difference is less sure. In the transmission's longer slab r²SCAN leaves a force of 0.13 eV/Å on a relaxed atom.", "r²SCAN": -0.27, "PBEsol": -0.19, "LAK": -0.39, "PBEsol+SOC": -0.21}, {"member": "C at the Σ19 (116)[1-10] symmetric tilt boundary of Mo (bcc), 3.27 per nm²", "note": "The clean boundary has 0.851 fΩ m² in r²SCAN. In r²SCAN and PBEsol and LAK this cell or the clean one lacks the second, refined self-consistent run, so their difference is less sure.", "r²SCAN": 0.039, "PBEsol": 0.023, "LAK": 0.056}, {"member": "C at the Σ19 (116)[1-10] symmetric tilt boundary of W (bcc), 3.23 per nm²", "note": "The clean boundary has 1.3 fΩ m² in r²SCAN. The methods differ by more than twofold on what the guest adds, so its size is unsettled. In r²SCAN and PBEsol and LAK and PBEsol+SOC this cell or the clean one lacks the second, refined self-consistent run, so their difference is less sure. In the transmission's longer slab r²SCAN leaves a force of 0.10 eV/Å on a relaxed atom.", "r²SCAN": -0.12, "PBEsol": -0.06, "LAK": -0.39, "PBEsol+SOC": -0.02}, {"member": "C at the Σ3 (110) twist boundary of Mo (bcc), 2.37 per nm²", "note": "The clean boundary has 0.76 fΩ m² in r²SCAN. In r²SCAN and PBEsol and LAK this cell or the clean one lacks the second, refined self-consistent run, so their difference is less sure.", "r²SCAN": 0.111, "PBEsol": 0.088, "LAK": 0.135}, {"member": "C at the Σ3 (110) twist boundary of W (bcc), 2.35 per nm²", "note": "The clean boundary has 1.51 fΩ m² in r²SCAN. The methods differ by more than twofold on what the guest adds, so its size is unsettled. In r²SCAN and PBEsol and LAK and PBEsol+SOC this cell or the clean one lacks the second, refined self-consistent run, so their difference is less sure.", "r²SCAN": -0.14, "PBEsol": -0.06, "LAK": -0.55, "PBEsol+SOC": -0.12}, {"member": "C at the Σ3 (111)[1-10] symmetric tilt boundary of Ir (fcc), 3.12 per nm²", "note": "The clean boundary has 0.0979 fΩ m² in r²SCAN. In r²SCAN the guest hardly binds to this boundary, if at all, so it wouldn't gather there. Its site lies 3.3 Å from the plane, inside a grain. In r²SCAN and PBEsol and LAK and PBEsol+SOC this cell or the clean one lacks the second, refined self-consistent run, so their difference is less sure.", "r²SCAN": 0.0947, "PBEsol": 0.0952, "LAK": 0.0977, "PBEsol+SOC": 0.106}, {"member": "C at the Σ3 (111)[1-10] symmetric tilt boundary of Mo (bcc), 2.91 per nm²", "note": "The clean boundary has 0.787 fΩ m² in r²SCAN. In r²SCAN and PBEsol and LAK this cell or the clean one lacks the second, refined self-consistent run, so their difference is less sure.", "r²SCAN": 0.065, "PBEsol": 0.054, "LAK": 0.094}, {"member": "C at the Σ3 (111)[1-10] symmetric tilt boundary of Rh (fcc), 3.2 per nm²", "note": "The clean boundary has 0.0737 fΩ m² in r²SCAN. In r²SCAN the guest hardly binds to this boundary, if at all, so it wouldn't gather there. Its site lies 3.3 Å from the plane, inside a grain. In r²SCAN and PBEsol and LAK this cell or the clean one lacks the second, refined self-consistent run, so their difference is less sure.", "r²SCAN": 0.0853, "PBEsol": 0.0845, "LAK": 0.09}, {"member": "C at the Σ3 (111)[1-10] symmetric tilt boundary of W (bcc), 2.87 per nm²", "note": "The clean boundary has 1.47 fΩ m² in r²SCAN. The methods differ by more than twofold on what the guest adds, so its size is unsettled. In r²SCAN and PBEsol and LAK and PBEsol+SOC this cell or the clean one lacks the second, refined self-consistent run, so their difference is less sure.", "r²SCAN": -0.11, "PBEsol": -0.13, "LAK": -0.12, "PBEsol+SOC": -0.01}, {"member": "C at the Σ3 (112)[1-10] symmetric tilt boundary of Ir (fcc), 2.76 per nm²", "note": "The clean boundary has 0.575 fΩ m² in r²SCAN. In r²SCAN and PBEsol and LAK and PBEsol+SOC this cell or the clean one lacks the second, refined self-consistent run, so their difference is less sure.", "r²SCAN": -0.024, "PBEsol": -0.024, "LAK": -0.027, "PBEsol+SOC": -0.022}, {"member": "C at the Σ3 (112)[1-10] symmetric tilt boundary of Mo (bcc), 2.74 per nm²", "note": "The clean boundary has 0.653 fΩ m² in r²SCAN. In the transmission's longer slab r²SCAN leaves a force of 0.12 eV/Å on a relaxed atom. In LAK: the program didn't reach its target for the k-points.", "r²SCAN": 0.125, "PBEsol": 0.094, "LAK": 0.161}, {"member": "C at the Σ3 (112)[1-10] symmetric tilt boundary of Rh (fcc), 2.83 per nm²", "note": "The clean boundary has 0.368 fΩ m² in r²SCAN. In r²SCAN and PBEsol and LAK this cell or the clean one lacks the second, refined self-consistent run, so their difference is less sure.", "r²SCAN": 0.013, "PBEsol": 0.005, "LAK": 0.023}, {"member": "C at the Σ3 (112)[1-10] symmetric tilt boundary of W (bcc), 2.71 per nm²", "note": "The clean boundary has 0.995 fΩ m² in r²SCAN. In r²SCAN and PBEsol and LAK and PBEsol+SOC this cell or the clean one lacks the second, refined self-consistent run, so their difference is less sure. In the transmission's longer slab r²SCAN leaves a force of 0.11 eV/Å on a relaxed atom.", "r²SCAN": 0.23, "PBEsol": 0.164, "LAK": 0.28, "PBEsol+SOC": 0.17}, {"member": "C at the Σ5 (001) twist boundary of Ir (fcc), 2.71 per nm²", "note": "The clean boundary has 0.604 fΩ m² in r²SCAN. In r²SCAN and PBEsol and LAK and PBEsol+SOC this cell or the clean one lacks the second, refined self-consistent run, so their difference is less sure.", "r²SCAN": -0.018, "PBEsol": -0.024, "LAK": -0.014, "PBEsol+SOC": -0.01}, {"member": "C at the Σ5 (001) twist boundary of Mo (bcc), 2.01 per nm²", "note": "The clean boundary has 1.12 fΩ m² in r²SCAN. In r²SCAN and PBEsol and LAK this cell or the clean one lacks the second, refined self-consistent run, so their difference is less sure. In the transmission's longer slab r²SCAN leaves a force of 0.11 eV/Å on a relaxed atom.", "r²SCAN": 0.2, "PBEsol": 0.17, "LAK": 0.24}, {"member": "C at the Σ5 (001) twist boundary of Rh (fcc), 2.77 per nm²", "note": "The clean boundary has 0.398 fΩ m² in r²SCAN. In r²SCAN and PBEsol and LAK this cell or the clean one lacks the second, refined self-consistent run, so their difference is less sure.", "r²SCAN": 0.057, "PBEsol": 0.049, "LAK": 0.064}, {"member": "C at the Σ5 (001) twist boundary of W (bcc), 1.99 per nm²", "note": "The clean boundary has 2.02 fΩ m² in r²SCAN. In r²SCAN and PBEsol and LAK and PBEsol+SOC this cell or the clean one lacks the second, refined self-consistent run, so their difference is less sure. In the transmission's longer slab r²SCAN leaves a force of 0.12 eV/Å on a relaxed atom.", "r²SCAN": -0.03, "PBEsol": -0.06, "LAK": -0.11, "PBEsol+SOC": -0.14}, {"member": "C at the Σ5 (210)[001] symmetric tilt boundary of Ir (fcc), 3.03 per nm²", "note": "The clean boundary has 0.456 fΩ m² in r²SCAN. In r²SCAN and PBEsol and LAK and PBEsol+SOC this cell or the clean one lacks the second, refined self-consistent run, so their difference is less sure. In the transmission's longer slab r²SCAN leaves a force of 0.10 eV/Å on a relaxed atom.", "r²SCAN": 0.038, "PBEsol": 0.04, "LAK": 0.033, "PBEsol+SOC": 0.057}, {"member": "C at the Σ5 (210)[001] symmetric tilt boundary of Mo (bcc), 1.13 per nm²", "note": "The clean boundary has 0.946 fΩ m² in r²SCAN. In r²SCAN and PBEsol and LAK this cell or the clean one lacks the second, refined self-consistent run, so their difference is less sure.", "r²SCAN": -0.01, "PBEsol": -0.014, "LAK": -0.001}, {"member": "C at the Σ5 (210)[001] symmetric tilt boundary of Rh (fcc), 3.1 per nm²", "note": "The clean boundary has 0.309 fΩ m² in r²SCAN. In the transmission's longer slab r²SCAN leaves a force of 0.11 eV/Å on a relaxed atom.", "r²SCAN": 0.067, "PBEsol": 0.067, "LAK": 0.066}, {"member": "C at the Σ5 (210)[001] symmetric tilt boundary of W (bcc), 1.11 per nm²", "note": "The clean boundary has 1.41 fΩ m² in r²SCAN. In r²SCAN and PBEsol and LAK and PBEsol+SOC this cell or the clean one lacks the second, refined self-consistent run, so their difference is less sure. In the transmission's longer slab r²SCAN leaves a force of 0.14 eV/Å on a relaxed atom.", "r²SCAN": 0.13, "PBEsol": 0.1, "LAK": 0.18, "PBEsol+SOC": 0.09}, {"member": "C at the Σ5 (310)[001] symmetric tilt boundary of Ir (fcc), 4.28 per nm²", "note": "The clean boundary has 0.789 fΩ m² in r²SCAN. The methods differ by more than twofold on what the guest adds, so its size is unsettled. In r²SCAN and PBEsol and LAK and PBEsol+SOC this cell or the clean one lacks the second, refined self-consistent run, so their difference is less sure. In the transmission's longer slab r²SCAN leaves a force of 0.10 eV/Å on a relaxed atom.", "r²SCAN": 0.061, "PBEsol": 0.039, "LAK": 0.078, "PBEsol+SOC": 0.022}, {"member": "C at the Σ5 (310)[001] symmetric tilt boundary of Mo (bcc), 3.19 per nm²", "note": "The clean boundary has 0.666 fΩ m² in r²SCAN. From its start at the searched site the grains slid by 0.7 Å, and neighbours' distances changed by up to 0.6 Å. So the boundary has changed its form, and the added resistance includes that.", "r²SCAN": 0.381, "PBEsol": 0.38, "LAK": 0.372}, {"member": "C at the Σ5 (310)[001] symmetric tilt boundary of Rh (fcc), 4.38 per nm²", "note": "The clean boundary has 0.525 fΩ m² in r²SCAN. From its start at the searched site the grains slid by 0.5 Å, and neighbours' distances changed by up to 0.5 Å. So the boundary has changed its form, and the added resistance includes that. In r²SCAN and PBEsol and LAK this cell or the clean one lacks the second, refined self-consistent run, so their difference is less sure. In the transmission's longer slab r²SCAN leaves a force of 0.12 eV/Å on a relaxed atom.", "r²SCAN": 0.091, "PBEsol": 0.075, "LAK": 0.102}, {"member": "C at the Σ5 (310)[001] symmetric tilt boundary of W (bcc), 3.15 per nm²", "note": "The clean boundary has 1.13 fΩ m² in r²SCAN. From its start at the searched site the grains slid by 0.6 Å, and neighbours' distances changed by up to 0.2 Å. So the boundary has changed its form, and the added resistance includes that. In r²SCAN and PBEsol and LAK and PBEsol+SOC this cell or the clean one lacks the second, refined self-consistent run, so their difference is less sure.", "r²SCAN": 0.46, "PBEsol": 0.42, "LAK": 0.51, "PBEsol+SOC": 0.34}, {"member": "C at the Σ7 (0001) twist boundary of Ru (hcp), 2.26 per nm²", "note": "The clean boundary has 0.627 fΩ m² in r²SCAN. From its start at the searched site the grains slid by 0.6 Å, and neighbours' distances changed by up to 0.7 Å. So the boundary has changed its form, and the added resistance includes that. In r²SCAN and PBEsol and LAK this cell or the clean one lacks the second, refined self-consistent run, so their difference is less sure.", "r²SCAN": -0.044, "PBEsol": -0.041, "LAK": -0.046}, {"member": "C at the Σ7 (21-30)[0001] symmetric tilt boundary of Ru (hcp), 3.28 per nm²", "note": "The clean boundary has 0.576 fΩ m² in r²SCAN. In r²SCAN and PBEsol and LAK this cell or the clean one lacks the second, refined self-consistent run, so their difference is less sure.", "r²SCAN": 0.106, "PBEsol": 0.108, "LAK": 0.107}, {"member": "C at the Σ7 (321)[-111] symmetric tilt boundary of Ir (fcc), 3.62 per nm²", "note": "The clean boundary has 0.755 fΩ m² in r²SCAN. The methods differ by more than twofold on what the guest adds, so its size is unsettled. In r²SCAN and PBEsol and LAK and PBEsol+SOC this cell or the clean one lacks the second, refined self-consistent run, so their difference is less sure.", "r²SCAN": -0.079, "PBEsol": -0.064, "LAK": -0.107, "PBEsol+SOC": -0.042}, {"member": "C at the Σ7 (321)[-111] symmetric tilt boundary of Mo (bcc), 2.69 per nm²", "note": "The clean boundary has 0.767 fΩ m² in r²SCAN. From its start at the searched site the grains slid by 0.5 Å, and neighbours' distances changed by up to 0.2 Å. So the boundary has changed its form, and the added resistance includes that. In r²SCAN and PBEsol and LAK this cell or the clean one lacks the second, refined self-consistent run, so their difference is less sure. In the transmission's longer slab r²SCAN leaves a force of 0.11 eV/Å on a relaxed atom.", "r²SCAN": 0.06, "PBEsol": 0.04, "LAK": 0.082}, {"member": "C at the Σ7 (321)[-111] symmetric tilt boundary of Rh (fcc), 3.7 per nm²", "note": "The clean boundary has 0.503 fΩ m² in r²SCAN. In r²SCAN and PBEsol and LAK this cell or the clean one lacks the second, refined self-consistent run, so their difference is less sure.", "r²SCAN": -0.003, "PBEsol": 0.001, "LAK": -0.004}, {"member": "C at the Σ7 (321)[-111] symmetric tilt boundary of W (bcc), 2.66 per nm²", "note": "The clean boundary has 1.17 fΩ m² in r²SCAN. In r²SCAN and PBEsol and LAK and PBEsol+SOC this cell or the clean one lacks the second, refined self-consistent run, so their difference is less sure. In the transmission's longer slab r²SCAN leaves a force of 0.10 eV/Å on a relaxed atom.", "r²SCAN": 0.23, "PBEsol": 0.18, "LAK": 0.25, "PBEsol+SOC": 0.25}, {"member": "C at the Σ9 (114)[1-10] symmetric tilt boundary of Ir (fcc), 3.19 per nm²", "note": "The clean boundary has 0.55 fΩ m² in r²SCAN. Few or none of the search's random starts led straight to this form, so a lower one may well exist. In r²SCAN and PBEsol and LAK and PBEsol+SOC this cell or the clean one lacks the second, refined self-consistent run, so their difference is less sure.", "r²SCAN": 0.077, "PBEsol": 0.075, "LAK": 0.082, "PBEsol+SOC": 0.079}, {"member": "C at the Σ9 (114)[1-10] symmetric tilt boundary of Mo (bcc), 2.37 per nm²", "note": "The clean boundary has 0.891 fΩ m² in r²SCAN. In LAK: the program didn't reach its target for the k-points.", "r²SCAN": 0.084, "PBEsol": 0.079, "LAK": 0.094}, {"member": "C at the Σ9 (114)[1-10] symmetric tilt boundary of Rh (fcc), 3.26 per nm²", "note": "The clean boundary has 0.41 fΩ m² in r²SCAN. In r²SCAN and PBEsol and LAK this cell or the clean one lacks the second, refined self-consistent run, so their difference is less sure.", "r²SCAN": 0.129, "PBEsol": 0.128, "LAK": 0.129}, {"member": "C at the Σ9 (114)[1-10] symmetric tilt boundary of W (bcc), 2.35 per nm²", "note": "The clean boundary has 1.32 fΩ m² in r²SCAN. The methods differ by more than twofold on what the guest adds, so its size is unsettled. In r²SCAN and PBEsol and LAK and PBEsol+SOC this cell or the clean one lacks the second, refined self-consistent run, so their difference is less sure. In the transmission's longer slab r²SCAN leaves a force of 0.11 eV/Å on a relaxed atom.", "r²SCAN": 0.1, "PBEsol": 0.09, "LAK": 0.08, "PBEsol+SOC": 0.0}, {"member": "C at the Σ9 (221)[1-10] symmetric tilt boundary of Ir (fcc), 2.25 per nm²", "note": "The clean boundary has 0.634 fΩ m² in r²SCAN. In r²SCAN and PBEsol and LAK and PBEsol+SOC this cell or the clean one lacks the second, refined self-consistent run, so their difference is less sure.", "r²SCAN": 0.069, "PBEsol": 0.071, "LAK": 0.074, "PBEsol+SOC": 0.058}, {"member": "C at the Σ9 (221)[1-10] symmetric tilt boundary of Mo (bcc), 3.36 per nm²", "note": "The clean boundary has 0.894 fΩ m² in r²SCAN. In r²SCAN and PBEsol and LAK this cell or the clean one lacks the second, refined self-consistent run, so their difference is less sure.", "r²SCAN": 0.094, "PBEsol": 0.078, "LAK": 0.126}, {"member": "C at the Σ9 (221)[1-10] symmetric tilt boundary of Rh (fcc), 2.31 per nm²", "note": "The clean boundary has 0.404 fΩ m² in r²SCAN. In r²SCAN and PBEsol and LAK this cell or the clean one lacks the second, refined self-consistent run, so their difference is less sure.", "r²SCAN": 0.061, "PBEsol": 0.063, "LAK": 0.059}, {"member": "C in place of Si at the (011) twin boundary of NiSi (MnP type), 3.01 per nm²", "note": "The clean boundary has 1.84 fΩ m² in r²SCAN. In r²SCAN and PBEsol and LAK this cell or the clean one lacks the second, refined self-consistent run, so their difference is less sure.", "r²SCAN": 0.06, "PBEsol": 0.08, "LAK": 0.06}, {"member": "C in place of Si at the (011) twin boundary of TiSi2 (C54), 3.53 per nm²", "note": "The clean boundary has 0.824 fΩ m² in r²SCAN.", "r²SCAN": 0.174, "PBEsol": 0.153, "LAK": 0.173}, {"member": "C in place of Si at the (101) twin boundary of NiSi (MnP type), 1.98 per nm²", "note": "The clean boundary has 1.67 fΩ m² in r²SCAN. Few or none of the search's random starts led straight to this form, so a lower one may well exist. In r²SCAN and PBEsol and LAK this cell or the clean one lacks the second, refined self-consistent run, so their difference is less sure.", "r²SCAN": 0.72, "PBEsol": 0.66, "LAK": 0.78}, {"member": "C in place of Si at the (101) twin boundary of TiSi2 (C54), 2.49 per nm²", "note": "The clean boundary has 0.982 fΩ m² in r²SCAN. In r²SCAN and PBEsol and LAK this cell or the clean one lacks the second, refined self-consistent run, so their difference is less sure.", "r²SCAN": 0.29, "PBEsol": 0.262, "LAK": 0.3}, {"member": "C in place of Si at the (110) twin boundary of NiSi (MnP type), 2.94 per nm²", "note": "The clean boundary has 1.17 fΩ m² in r²SCAN.", "r²SCAN": 0.77, "PBEsol": 0.73, "LAK": 0.79}, {"member": "C in place of Si at the (111) twin boundary of NiSi (MnP type), 2.63 per nm²", "note": "The clean boundary has 1.55 fΩ m² in r²SCAN. The methods differ by more than twofold on what the guest adds, so its size is unsettled. In r²SCAN and PBEsol and LAK this cell or the clean one lacks the second, refined self-consistent run, so their difference is less sure.", "r²SCAN": 0.12, "PBEsol": 0.16, "LAK": 0.07}, {"member": "C in place of Si at the (113) twin boundary of TiSi2 (C54), 1.4 per nm²", "note": "The clean boundary has 1.67 fΩ m² in r²SCAN. In r²SCAN and PBEsol and LAK this cell or the clean one lacks the second, refined self-consistent run, so their difference is less sure.", "r²SCAN": -0.03, "PBEsol": -0.03, "LAK": -0.04}, {"member": "C in place of Si at the (131) twin boundary of TiSi2 (C54), 2.74 per nm²", "note": "The clean boundary has 1.94 fΩ m² in r²SCAN. In r²SCAN and PBEsol and LAK this cell or the clean one lacks the second, refined self-consistent run, so their difference is less sure.", "r²SCAN": 0.05, "PBEsol": 0.05, "LAK": 0.07}, {"member": "C in place of Si at the Σ11 (113)[1-10] symmetric tilt boundary of CoSi2 (fluorite), 2.13 per nm²", "note": "The clean boundary has 1.96 fΩ m² in r²SCAN.", "r²SCAN": 0.14, "PBEsol": 0.16, "LAK": 0.13}, {"member": "C in place of Si at the Σ3 (112)[1-10] symmetric tilt boundary of CoSi2 (fluorite), 2.89 per nm²", "note": "The clean boundary has 1.71 fΩ m² in r²SCAN. From its start at the searched site the grains slid by 0.1 Å, and neighbours' distances changed by up to 0.8 Å. So the boundary has changed its form, and the added resistance includes that. In r²SCAN and PBEsol and LAK this cell or the clean one lacks the second, refined self-consistent run, so their difference is less sure.", "r²SCAN": 0.99, "PBEsol": 0.96, "LAK": 1.05}, {"member": "C in place of Si at the Σ5 (310)[001] symmetric tilt boundary of CoSi2 (fluorite), 1.12 per nm²", "note": "The clean boundary has 2.35 fΩ m² in r²SCAN. Few or none of the search's random starts led straight to this form, so a lower one may well exist. In r²SCAN and PBEsol and LAK this cell or the clean one lacks the second, refined self-consistent run, so their difference is less sure.", "r²SCAN": 0.45, "PBEsol": 0.39, "LAK": 0.51}, {"member": "C in place of Si at the Σ9 (221)[1-10] symmetric tilt boundary of CoSi2 (fluorite), 2.36 per nm²", "note": "The clean boundary has 1.98 fΩ m² in r²SCAN. In r²SCAN and PBEsol and LAK this cell or the clean one lacks the second, refined self-consistent run, so their difference is less sure.", "r²SCAN": 0.56, "PBEsol": 0.53, "LAK": 0.55}], "agreement": {"margin": 0.004, "all methods": {"on_each_member's_sign": {"agree": 112, "disagree": 3, "too_close_to_tell": 4}, "on_each_pair's_order": {"agree": 6457, "disagree": 377, "too_close_to_tell": 187}}, "PBEsol against r²SCAN": {"on_each_member's_sign": {"agree": 115, "disagree": 2, "too_close_to_tell": 2}, "on_each_pair's_order": {"agree": 6687, "disagree": 154, "too_close_to_tell": 180}, "mean_difference": -0.00735, "mean_absolute_difference_as_percent_of_the_mean_size": 9.6, "mean_absolute_difference_in_changes_between_members_as_percent_of_their_mean_size": 11.9}, "LAK against r²SCAN": {"on_each_member's_sign": {"agree": 115, "disagree": 1, "too_close_to_tell": 3}, "on_each_pair's_order": {"agree": 6706, "disagree": 153, "too_close_to_tell": 162}, "mean_difference": -0.00131, "mean_absolute_difference_as_percent_of_the_mean_size": 12.8, "mean_absolute_difference_in_changes_between_members_as_percent_of_their_mean_size": 16.5}, "PBEsol+SOC against r²SCAN": {"on_each_member's_sign": {"agree": 21, "disagree": 0, "too_close_to_tell": 1}, "on_each_pair's_order": {"agree": 200, "disagree": 22, "too_close_to_tell": 9}, "mean_difference": -0.0115, "mean_absolute_difference_as_percent_of_the_mean_size": 34.9, "mean_absolute_difference_in_changes_between_members_as_percent_of_their_mean_size": 34.8}}}, {"quantity": "the added resistance, in % of the clean boundary's", "methods_and_checks": [{"for": ["C at the Σ11 (113)[1-10] symmetric tilt boundary of Cu (fcc), 3.14 per nm²", "C at the Σ11 (332)[1-10] symmetric tilt boundary of Cu (fcc), 3.34 per nm²", "C at the Σ13 (320)[001] symmetric tilt boundary of Cu (fcc), 4.34 per nm²", "C at the Σ13 (431)[-111] symmetric tilt boundary of Cu (fcc), 3.07 per nm²", "C at the Σ13 (510)[001] symmetric tilt boundary of Cu (fcc), 3.07 per nm²", "C at the Σ17 (410)[001] symmetric tilt boundary of Cu (fcc), 3.79 per nm²", "C at the Σ19 (331)[1-10] symmetric tilt boundary of Cu (fcc), 3.59 per nm²", "C at the Σ27 (115)[1-10] symmetric tilt boundary of Cu (fcc), 3.01 per nm²", "C at the Σ3 (111)[1-10] symmetric tilt boundary of Cu (fcc), 3.01 per nm²", "C at the Σ3 (112)[1-10] symmetric tilt boundary of Cu (fcc), 3.19 per nm²", "C at the Σ5 (001) twist boundary of Cu (fcc), 3.13 per nm²", "C at the Σ5 (210)[001] symmetric tilt boundary of Cu (fcc), 3.5 per nm²", "C at the Σ5 (310)[001] symmetric tilt boundary of Cu (fcc), 2.47 per nm²", "C at the Σ7 (111) twist boundary of Cu (fcc), 2.58 per nm²", "C at the Σ7 (321)[-111] symmetric tilt boundary of Cu (fcc), 4.18 per nm²", "C at the Σ9 (111)/(-1-15)[1-10] asymmetric tilt boundary of Cu (fcc), 3.01 per nm²", "C at the Σ9 (114)[1-10] symmetric tilt boundary of Cu (fcc), 3.69 per nm²", "C at the Σ9 (221)[1-10] symmetric tilt boundary of Cu (fcc), 2.61 per nm²", "C as an interstitial at the (011) twin boundary of NiSi (MnP type), 3.01 per nm²", "C as an interstitial at the (011) twin boundary of TiSi2 (C54), 3.53 per nm²", "C as an interstitial at the (101) twin boundary of NiSi (MnP type), 0.99 per nm²", "C as an interstitial at the (101) twin boundary of TiSi2 (C54), 2.49 per nm²", "C as an interstitial at the (101)[010] symmetric tilt boundary of CuAl2 (θ phase), 4.34 per nm²", "C as an interstitial at the (110) twin boundary of NiSi (MnP type), 2.94 per nm²", "C as an interstitial at the (111) twin boundary of NiSi (MnP type), 2.63 per nm²", "C as an interstitial at the (112)[1-10] symmetric tilt boundary of CuAl2 (θ phase), 1.21 per nm²", "C as an interstitial at the (113) twin boundary of TiSi2 (C54), 2.79 per nm²", "C as an interstitial at the (131) twin boundary of TiSi2 (C54), 2.74 per nm²", "C as an interstitial at the (211) twin boundary of CuAl2 (θ phase), 2.71 per nm²", "C as an interstitial at the Σ11 (113)[1-10] symmetric tilt boundary of Al3Sc (L12), 1.81 per nm²", "C as an interstitial at the Σ11 (113)[1-10] symmetric tilt boundary of CoSi2 (fluorite), 2.13 per nm²", "C as an interstitial at the Σ3 (111)[1-10] symmetric tilt boundary of NiAl (CsCl type), 3.52 per nm²", "C as an interstitial at the Σ3 (111)[1-10] symmetric tilt boundary of RuAl (CsCl type), 3.24 per nm²", "C as an interstitial at the Σ3 (112)[1-10] symmetric tilt boundary of Al3Sc (L12), 1.22 per nm²", "C as an interstitial at the Σ3 (112)[1-10] symmetric tilt boundary of CoSi2 (fluorite), 0.96 per nm²", "C as an interstitial at the Σ3 (112)[1-10] symmetric tilt boundary of NiAl (CsCl type), 2.49 per nm²", "C as an interstitial at the Σ3 (112)[1-10] symmetric tilt boundary of RuAl (CsCl type), 2.29 per nm²", "C as an interstitial at the Σ5 (210)[001] symmetric tilt boundary of Al3Sc (L12), 2.68 per nm²", "C as an interstitial at the Σ5 (210)[001] symmetric tilt boundary of NiAl (CsCl type), 2.73 per nm²", "C as an interstitial at the Σ5 (210)[001] symmetric tilt boundary of RuAl (CsCl type), 2.51 per nm²", "C as an interstitial at the Σ5 (310)[001] symmetric tilt boundary of Al3Sc (L12), 1.89 per nm²", "C as an interstitial at the Σ5 (310)[001] symmetric tilt boundary of CoSi2 (fluorite), 1.12 per nm²", "C as an interstitial at the Σ5 (310)[001] symmetric tilt boundary of CuAl2 (θ phase), 2.2 per nm²", "C as an interstitial at the Σ5 (310)[001] symmetric tilt boundary of NiAl (CsCl type), 3.86 per nm²", "C as an interstitial at the Σ5 (310)[001] symmetric tilt boundary of RuAl (CsCl type), 3.55 per nm²", "C as an interstitial at the Σ7 (321)[-111] symmetric tilt boundary of NiAl (CsCl type), 3.26 per nm²", "C as an interstitial at the Σ7 (321)[-111] symmetric tilt boundary of RuAl (CsCl type), 3.0 per nm²", "C as an interstitial at the Σ9 (221)[1-10] symmetric tilt boundary of CoSi2 (fluorite), 2.36 per nm²", "C as an interstitial at the Σ9 (221)[1-10] symmetric tilt boundary of NiAl (CsCl type), 4.06 per nm²", "C as an interstitial at the Σ9 (221)[1-10] symmetric tilt boundary of RuAl (CsCl type), 3.75 per nm²", "C at the (10-11)[1-210] symmetric tilt boundary of Ru (hcp), 2.53 per nm²", "C at the (10-12)[1-210] symmetric tilt boundary of Ru (hcp), 2.92 per nm²", "C at the (10-13)[1-210] symmetric tilt boundary of Ru (hcp), 2.25 per nm²", "C at the (11-21)[1-100] symmetric tilt boundary of Ru (hcp), 2.39 per nm²", "C at the (11-22)[1-100] symmetric tilt boundary of Ru (hcp), 4.23 per nm²", "C at the (11-23)[1-100] symmetric tilt boundary of Ru (hcp), 3.63 per nm²", "C at the (11-24)[1-100] symmetric tilt boundary of Ru (hcp), 3.1 per nm²", "C at the (20-21)[1-210] symmetric tilt boundary of Ru (hcp), 4.18 per nm²", "C at the (21-31) twin boundary of Ru (hcp), 3.21 per nm²", "C at the Σ11 (113)[1-10] symmetric tilt boundary of Mo (bcc), 3.04 per nm²", "C at the Σ11 (113)[1-10] symmetric tilt boundary of Rh (fcc), 2.78 per nm²", "C at the Σ11 (332)[1-10] symmetric tilt boundary of Mo (bcc), 4.3 per nm²", "C at the Σ13 (431)[-111] symmetric tilt boundary of Mo (bcc), 3.95 per nm²", "C at the Σ13 (510)[001] symmetric tilt boundary of Mo (bcc), 3.95 per nm²", "C at the Σ17 (530)[001] symmetric tilt boundary of Mo (bcc), 3.46 per nm²", "C at the Σ19 (116)[1-10] symmetric tilt boundary of Mo (bcc), 3.27 per nm²", "C at the Σ3 (110) twist boundary of Mo (bcc), 2.37 per nm²", "C at the Σ3 (111)[1-10] symmetric tilt boundary of Mo (bcc), 2.91 per nm²", "C at the Σ3 (111)[1-10] symmetric tilt boundary of Rh (fcc), 3.2 per nm²", "C at the Σ3 (112)[1-10] symmetric tilt boundary of Mo (bcc), 2.74 per nm²", "C at the Σ3 (112)[1-10] symmetric tilt boundary of Rh (fcc), 2.83 per nm²", "C at the Σ5 (001) twist boundary of Mo (bcc), 2.01 per nm²", "C at the Σ5 (001) twist boundary of Rh (fcc), 2.77 per nm²", "C at the Σ5 (210)[001] symmetric tilt boundary of Mo (bcc), 1.13 per nm²", "C at the Σ5 (210)[001] symmetric tilt boundary of Rh (fcc), 3.1 per nm²", "C at the Σ5 (310)[001] symmetric tilt boundary of Mo (bcc), 3.19 per nm²", "C at the Σ5 (310)[001] symmetric tilt boundary of Rh (fcc), 4.38 per nm²", "C at the Σ7 (0001) twist boundary of Ru (hcp), 2.26 per nm²", "C at the Σ7 (21-30)[0001] symmetric tilt boundary of Ru (hcp), 3.28 per nm²", "C at the Σ7 (321)[-111] symmetric tilt boundary of Mo (bcc), 2.69 per nm²", "C at the Σ7 (321)[-111] symmetric tilt boundary of Rh (fcc), 3.7 per nm²", "C at the Σ9 (114)[1-10] symmetric tilt boundary of Mo (bcc), 2.37 per nm²", "C at the Σ9 (114)[1-10] symmetric tilt boundary of Rh (fcc), 3.26 per nm²", "C at the Σ9 (221)[1-10] symmetric tilt boundary of Mo (bcc), 3.36 per nm²", "C at the Σ9 (221)[1-10] symmetric tilt boundary of Rh (fcc), 2.31 per nm²", "C in place of Si at the (011) twin boundary of NiSi (MnP type), 3.01 per nm²", "C in place of Si at the (011) twin boundary of TiSi2 (C54), 3.53 per nm²", "C in place of Si at the (101) twin boundary of NiSi (MnP type), 1.98 per nm²", "C in place of Si at the (101) twin boundary of TiSi2 (C54), 2.49 per nm²", "C in place of Si at the (110) twin boundary of NiSi (MnP type), 2.94 per nm²", "C in place of Si at the (111) twin boundary of NiSi (MnP type), 2.63 per nm²", "C in place of Si at the (113) twin boundary of TiSi2 (C54), 1.4 per nm²", "C in place of Si at the (131) twin boundary of TiSi2 (C54), 2.74 per nm²", "C in place of Si at the Σ11 (113)[1-10] symmetric tilt boundary of CoSi2 (fluorite), 2.13 per nm²", "C in place of Si at the Σ3 (112)[1-10] symmetric tilt boundary of CoSi2 (fluorite), 2.89 per nm²", "C in place of Si at the Σ5 (310)[001] symmetric tilt boundary of CoSi2 (fluorite), 1.12 per nm²", "C in place of Si at the Σ9 (221)[1-10] symmetric tilt boundary of CoSi2 (fluorite), 2.36 per nm²"], "about": "Landauer transmission from plane-wave DFT, in r²SCAN, PBEsol and LAK (the meta-GGA of Lebeda, Aschebrock and Kümmel), across one flat, ordered boundary that r²SCAN relaxed from potentials' proposals. The resistance leaves out the perfect crystals' ballistic one. We found no usable measurement of what a known amount of an impurity adds to a boundary's resistance. On elemental metals' clean boundaries this method missed its lab check, as in earlier studies, since real polycrystals resisted up to several times as much. The guests are an ordered array, relaxed from the lowest site that a dilute search found."}, {"for": ["C at the Σ11 (113)[1-10] symmetric tilt boundary of Ir (fcc), 2.72 per nm²", "C at the Σ11 (332)[1-10] symmetric tilt boundary of W (bcc), 4.25 per nm²", "C at the Σ13 (431)[-111] symmetric tilt boundary of W (bcc), 3.91 per nm²", "C at the Σ13 (510)[001] symmetric tilt boundary of W (bcc), 3.91 per nm²", "C at the Σ17 (530)[001] symmetric tilt boundary of W (bcc), 3.42 per nm²", "C at the Σ19 (116)[1-10] symmetric tilt boundary of W (bcc), 3.23 per nm²", "C at the Σ3 (110) twist boundary of W (bcc), 2.35 per nm²", "C at the Σ3 (111)[1-10] symmetric tilt boundary of Ir (fcc), 3.12 per nm²", "C at the Σ3 (111)[1-10] symmetric tilt boundary of W (bcc), 2.87 per nm²", "C at the Σ3 (112)[1-10] symmetric tilt boundary of Ir (fcc), 2.76 per nm²", "C at the Σ3 (112)[1-10] symmetric tilt boundary of W (bcc), 2.71 per nm²", "C at the Σ5 (001) twist boundary of Ir (fcc), 2.71 per nm²", "C at the Σ5 (001) twist boundary of W (bcc), 1.99 per nm²", "C at the Σ5 (210)[001] symmetric tilt boundary of Ir (fcc), 3.03 per nm²", "C at the Σ5 (210)[001] symmetric tilt boundary of W (bcc), 1.11 per nm²", "C at the Σ5 (310)[001] symmetric tilt boundary of Ir (fcc), 4.28 per nm²", "C at the Σ5 (310)[001] symmetric tilt boundary of W (bcc), 3.15 per nm²", "C at the Σ7 (321)[-111] symmetric tilt boundary of Ir (fcc), 3.62 per nm²", "C at the Σ7 (321)[-111] symmetric tilt boundary of W (bcc), 2.66 per nm²", "C at the Σ9 (114)[1-10] symmetric tilt boundary of Ir (fcc), 3.19 per nm²", "C at the Σ9 (114)[1-10] symmetric tilt boundary of W (bcc), 2.35 per nm²", "C at the Σ9 (221)[1-10] symmetric tilt boundary of Ir (fcc), 2.25 per nm²"], "about": "Landauer transmission from plane-wave DFT, in r²SCAN, PBEsol, LAK (the meta-GGA of Lebeda, Aschebrock and Kümmel) and PBEsol+SOC (with spin–orbit coupling), across one flat, ordered boundary that r²SCAN relaxed from potentials' proposals. The resistance leaves out the perfect crystals' ballistic one. We found no usable measurement of what a known amount of an impurity adds to a boundary's resistance. On elemental metals' clean boundaries this method missed its lab check, as in earlier studies, since real polycrystals resisted up to several times as much. The guests are an ordered array, relaxed from the lowest site that a dilute search found."}], "members": [{"member": "C at the Σ11 (113)[1-10] symmetric tilt boundary of Cu (fcc), 3.14 per nm²", "note": "The clean boundary has 0.065 fΩ m² in r²SCAN.", "r²SCAN": 585.0, "PBEsol": 573.0, "LAK": 590.0}, {"member": "C at the Σ11 (332)[1-10] symmetric tilt boundary of Cu (fcc), 3.34 per nm²", "note": "The clean boundary has 0.183 fΩ m² in r²SCAN. In r²SCAN and PBEsol and LAK this cell or the clean one lacks the second, refined self-consistent run, so their difference is less sure.", "r²SCAN": 103.0, "PBEsol": 100.0, "LAK": 106.0}, {"member": "C at the Σ13 (320)[001] symmetric tilt boundary of Cu (fcc), 4.34 per nm²", "note": "The clean boundary has 0.117 fΩ m² in r²SCAN. In r²SCAN and PBEsol and LAK this cell or the clean one lacks the second, refined self-consistent run, so their difference is less sure.", "r²SCAN": 445.0, "PBEsol": 441.0, "LAK": 461.0}, {"member": "C at the Σ13 (431)[-111] symmetric tilt boundary of Cu (fcc), 3.07 per nm²", "note": "The clean boundary has 0.141 fΩ m² in r²SCAN. From its start at the searched site the grains slid by 0.6 Å, and neighbours' distances changed by up to 0.4 Å. So the boundary has changed its form, and the added resistance includes that. In r²SCAN and PBEsol and LAK this cell or the clean one lacks the second, refined self-consistent run, so their difference is less sure.", "r²SCAN": 276.0, "PBEsol": 272.0, "LAK": 277.0}, {"member": "C at the Σ13 (510)[001] symmetric tilt boundary of Cu (fcc), 3.07 per nm²", "note": "The clean boundary has 0.112 fΩ m² in r²SCAN. In r²SCAN and PBEsol and LAK this cell or the clean one lacks the second, refined self-consistent run, so their difference is less sure.", "r²SCAN": 278.0, "PBEsol": 272.0, "LAK": 282.0}, {"member": "C at the Σ17 (410)[001] symmetric tilt boundary of Cu (fcc), 3.79 per nm²", "note": "The clean boundary has 0.129 fΩ m² in r²SCAN. In r²SCAN and PBEsol and LAK this cell or the clean one lacks the second, refined self-consistent run, so their difference is less sure.", "r²SCAN": 317.0, "PBEsol": 311.0, "LAK": 324.0}, {"member": "C at the Σ19 (331)[1-10] symmetric tilt boundary of Cu (fcc), 3.59 per nm²", "note": "The clean boundary has 0.255 fΩ m² in r²SCAN. In r²SCAN and PBEsol and LAK this cell or the clean one lacks the second, refined self-consistent run, so their difference is less sure.", "r²SCAN": 56.0, "PBEsol": 54.0, "LAK": 58.0}, {"member": "C at the Σ27 (115)[1-10] symmetric tilt boundary of Cu (fcc), 3.01 per nm²", "note": "The clean boundary has 0.121 fΩ m² in r²SCAN. The bicrystal in which it was searched was distorted even in its grains' middles, so thicker grains may have another form. From its start at the searched site the grains slid by 0.6 Å, and neighbours' distances changed by up to 1.1 Å. So the boundary has changed its form, and the added resistance includes that. In r²SCAN and PBEsol and LAK this cell or the clean one lacks the second, refined self-consistent run, so their difference is less sure.", "r²SCAN": 195.0, "PBEsol": 192.0, "LAK": 197.0}, {"member": "C at the Σ3 (111)[1-10] symmetric tilt boundary of Cu (fcc), 3.01 per nm²", "note": "The clean boundary has 0.0266 fΩ m² in r²SCAN. In r²SCAN the guest hardly binds to this boundary, if at all, so it wouldn't gather there. Its site lies 1.0 Å from the plane.", "r²SCAN": 1361.0, "PBEsol": 1219.0, "LAK": 1405.0}, {"member": "C at the Σ3 (112)[1-10] symmetric tilt boundary of Cu (fcc), 3.19 per nm²", "note": "The clean boundary has 0.105 fΩ m² in r²SCAN. In r²SCAN and PBEsol and LAK this cell or the clean one lacks the second, refined self-consistent run, so their difference is less sure.", "r²SCAN": 277.0, "PBEsol": 271.0, "LAK": 280.0}, {"member": "C at the Σ5 (001) twist boundary of Cu (fcc), 3.13 per nm²", "note": "The clean boundary has 0.158 fΩ m² in r²SCAN. From its start at the searched site the grains slid by 0.8 Å, and neighbours' distances changed by up to 0.6 Å. So the boundary has changed its form, and the added resistance includes that. In r²SCAN and PBEsol and LAK this cell or the clean one lacks the second, refined self-consistent run, so their difference is less sure.", "r²SCAN": 208.0, "PBEsol": 197.0, "LAK": 223.0}, {"member": "C at the Σ5 (210)[001] symmetric tilt boundary of Cu (fcc), 3.5 per nm²", "note": "The clean boundary has 0.142 fΩ m² in r²SCAN.", "r²SCAN": 186.0, "PBEsol": 186.0, "LAK": 187.0}, {"member": "C at the Σ5 (310)[001] symmetric tilt boundary of Cu (fcc), 2.47 per nm²", "note": "The clean boundary has 0.153 fΩ m² in r²SCAN.", "r²SCAN": 220.0, "PBEsol": 216.0, "LAK": 222.0}, {"member": "C at the Σ7 (111) twist boundary of Cu (fcc), 2.58 per nm²", "note": "The clean boundary has 0.104 fΩ m² in r²SCAN. From its start at the searched site the grains slid by 0.1 Å, and neighbours' distances changed by up to 1.6 Å. So the boundary has changed its form, and the added resistance includes that. In r²SCAN and PBEsol and LAK this cell or the clean one lacks the second, refined self-consistent run, so their difference is less sure.", "r²SCAN": 277.0, "PBEsol": 266.0, "LAK": 290.0}, {"member": "C at the Σ7 (321)[-111] symmetric tilt boundary of Cu (fcc), 4.18 per nm²", "note": "The clean boundary has 0.157 fΩ m² in r²SCAN. In r²SCAN and PBEsol and LAK this cell or the clean one lacks the second, refined self-consistent run, so their difference is less sure.", "r²SCAN": 246.0, "PBEsol": 243.0, "LAK": 249.0}, {"member": "C at the Σ9 (111)/(-1-15)[1-10] asymmetric tilt boundary of Cu (fcc), 3.01 per nm²", "note": "The clean boundary has 0.143 fΩ m² in r²SCAN. A lower candidate was set aside, since its grains had distorted to their middles or its relaxation hadn't ended. In r²SCAN and PBEsol and LAK this cell or the clean one lacks the second, refined self-consistent run, so their difference is less sure.", "r²SCAN": 162.0, "PBEsol": 158.0, "LAK": 165.0}, {"member": "C at the Σ9 (114)[1-10] symmetric tilt boundary of Cu (fcc), 3.69 per nm²", "note": "The clean boundary has 0.118 fΩ m² in r²SCAN. Few or none of the search's random starts led straight to this form, so a lower one may well exist. From its start at the searched site the grains slid by 0.8 Å, and neighbours' distances changed by up to 0.9 Å. So the boundary has changed its form, and the added resistance includes that. In r²SCAN and PBEsol and LAK this cell or the clean one lacks the second, refined self-consistent run, so their difference is less sure.", "r²SCAN": 242.0, "PBEsol": 239.0, "LAK": 240.0}, {"member": "C at the Σ9 (221)[1-10] symmetric tilt boundary of Cu (fcc), 2.61 per nm²", "note": "The clean boundary has 0.248 fΩ m² in r²SCAN.", "r²SCAN": 64.0, "PBEsol": 61.0, "LAK": 68.0}, {"member": "C as an interstitial at the (011) twin boundary of NiSi (MnP type), 3.01 per nm²", "note": "The clean boundary has 1.84 fΩ m² in r²SCAN. In r²SCAN and PBEsol and LAK this cell or the clean one lacks the second, refined self-consistent run, so their difference is less sure.", "r²SCAN": 1.0, "PBEsol": 1.0, "LAK": 0.0}, {"member": "C as an interstitial at the (011) twin boundary of TiSi2 (C54), 3.53 per nm²", "note": "The clean boundary has 0.824 fΩ m² in r²SCAN.", "r²SCAN": 149.0, "PBEsol": 158.0, "LAK": 149.0}, {"member": "C as an interstitial at the (101) twin boundary of NiSi (MnP type), 0.99 per nm²", "note": "The clean boundary has 1.67 fΩ m² in r²SCAN. Few or none of the search's random starts led straight to this form, so a lower one may well exist. In r²SCAN and PBEsol and LAK this cell or the clean one lacks the second, refined self-consistent run, so their difference is less sure. In LAK: a crystal's potential in the slab strays from its bulk's by over 0.15 eV somewhere, so the slab may be too short.", "r²SCAN": 22.0, "PBEsol": 20.0, "LAK": 23.0}, {"member": "C as an interstitial at the (101) twin boundary of TiSi2 (C54), 2.49 per nm²", "note": "The clean boundary has 0.982 fΩ m² in r²SCAN. In r²SCAN and PBEsol and LAK this cell or the clean one lacks the second, refined self-consistent run, so their difference is less sure.", "r²SCAN": 44.0, "PBEsol": 48.0, "LAK": 44.0}, {"member": "C as an interstitial at the (101)[010] symmetric tilt boundary of CuAl2 (θ phase), 4.34 per nm²", "note": "The clean boundary has 0.67 fΩ m² in r²SCAN. ", "r²SCAN": 66.0, "PBEsol": 59.0, "LAK": 70.0}, {"member": "C as an interstitial at the (110) twin boundary of NiSi (MnP type), 2.94 per nm²", "note": "The clean boundary has 1.17 fΩ m² in r²SCAN.", "r²SCAN": 102.0, "PBEsol": 98.0, "LAK": 104.0}, {"member": "C as an interstitial at the (111) twin boundary of NiSi (MnP type), 2.63 per nm²", "note": "The clean boundary has 1.55 fΩ m² in r²SCAN. The methods differ by more than twofold on what the guest adds, so its size is unsettled. In r²SCAN and PBEsol and LAK this cell or the clean one lacks the second, refined self-consistent run, so their difference is less sure.", "r²SCAN": -8.0, "PBEsol": -3.0, "LAK": -11.0}, {"member": "C as an interstitial at the (112)[1-10] symmetric tilt boundary of CuAl2 (θ phase), 1.21 per nm²", "note": "The clean boundary has 0.588 fΩ m² in r²SCAN. Its disturbed atoms lie in separate layers, or spread over more than 9 Å, so it may include a fault beside the named boundary, and its values are those of the whole. Few or none of the search's random starts led straight to this form, so a lower one may well exist. In r²SCAN and PBEsol and LAK this cell or the clean one lacks the second, refined self-consistent run, so their difference is less sure.", "r²SCAN": 35.0, "PBEsol": 38.0, "LAK": 35.0}, {"member": "C as an interstitial at the (113) twin boundary of TiSi2 (C54), 2.79 per nm²", "note": "The clean boundary has 1.67 fΩ m² in r²SCAN. In r²SCAN and PBEsol and LAK this cell or the clean one lacks the second, refined self-consistent run, so their difference is less sure.", "r²SCAN": 17.0, "PBEsol": 16.0, "LAK": 16.0}, {"member": "C as an interstitial at the (131) twin boundary of TiSi2 (C54), 2.74 per nm²", "note": "The clean boundary has 1.94 fΩ m² in r²SCAN. In r²SCAN and PBEsol and LAK this cell or the clean one lacks the second, refined self-consistent run, so their difference is less sure.", "r²SCAN": -17.0, "PBEsol": -17.0, "LAK": -17.0}, {"member": "C as an interstitial at the (211) twin boundary of CuAl2 (θ phase), 2.71 per nm²", "note": "The clean boundary has 0.914 fΩ m² in r²SCAN. Its disturbed atoms lie in separate layers, or spread over more than 9 Å, so it may include a fault beside the named boundary, and its values are those of the whole. From its start at the searched site the grains slid by 0.5 Å, and neighbours' distances changed by up to 0.4 Å. So the boundary has changed its form, and the added resistance includes that. In r²SCAN and PBEsol and LAK this cell or the clean one lacks the second, refined self-consistent run, so their difference is less sure.", "r²SCAN": 22.0, "PBEsol": 20.0, "LAK": 22.0}, {"member": "C as an interstitial at the Σ11 (113)[1-10] symmetric tilt boundary of Al3Sc (L12), 1.81 per nm²", "note": "The clean boundary has 1.74 fΩ m² in r²SCAN. In r²SCAN and PBEsol and LAK this cell or the clean one lacks the second, refined self-consistent run, so their difference is less sure.", "r²SCAN": 14.0, "PBEsol": 13.0, "LAK": 14.0}, {"member": "C as an interstitial at the Σ11 (113)[1-10] symmetric tilt boundary of CoSi2 (fluorite), 2.13 per nm²", "note": "The clean boundary has 1.99 fΩ m² in r²SCAN. In r²SCAN and PBEsol and LAK this cell or the clean one lacks the second, refined self-consistent run, so their difference is less sure.", "r²SCAN": 18.0, "PBEsol": 24.0, "LAK": 14.0}, {"member": "C as an interstitial at the Σ3 (111)[1-10] symmetric tilt boundary of NiAl (CsCl type), 3.52 per nm²", "note": "The clean boundary has 0.7 fΩ m² in r²SCAN. In r²SCAN and PBEsol and LAK this cell or the clean one lacks the second, refined self-consistent run, so their difference is less sure.", "r²SCAN": 13.0, "PBEsol": 12.0, "LAK": 15.0}, {"member": "C as an interstitial at the Σ3 (111)[1-10] symmetric tilt boundary of RuAl (CsCl type), 3.24 per nm²", "note": "The clean boundary has 1.5 fΩ m² in r²SCAN. In r²SCAN the guest hardly binds to this boundary, if at all, so it wouldn't gather there. Its site lies 2.8 Å from the plane, inside a grain. The methods differ by more than twofold on what the guest adds, so its size is unsettled. In r²SCAN and PBEsol and LAK this cell or the clean one lacks the second, refined self-consistent run, so their difference is less sure.", "r²SCAN": 3.0, "PBEsol": -2.0, "LAK": 6.0}, {"member": "C as an interstitial at the Σ3 (112)[1-10] symmetric tilt boundary of Al3Sc (L12), 1.22 per nm²", "note": "The clean boundary has 1.78 fΩ m² in r²SCAN. In r²SCAN and PBEsol and LAK this cell or the clean one lacks the second, refined self-consistent run, so their difference is less sure. In the transmission's longer slab r²SCAN leaves a force of 0.11 eV/Å on a relaxed atom.", "r²SCAN": 6.0, "PBEsol": 7.0, "LAK": 7.0}, {"member": "C as an interstitial at the Σ3 (112)[1-10] symmetric tilt boundary of CoSi2 (fluorite), 0.96 per nm²", "note": "The clean boundary has 1.71 fΩ m² in r²SCAN. In r²SCAN and PBEsol and LAK this cell or the clean one lacks the second, refined self-consistent run, so their difference is less sure.", "r²SCAN": 3.0, "PBEsol": 5.0, "LAK": 2.0}, {"member": "C as an interstitial at the Σ3 (112)[1-10] symmetric tilt boundary of NiAl (CsCl type), 2.49 per nm²", "note": "The clean boundary has 0.29 fΩ m² in r²SCAN.", "r²SCAN": 76.0, "PBEsol": 79.0, "LAK": 70.0}, {"member": "C as an interstitial at the Σ3 (112)[1-10] symmetric tilt boundary of RuAl (CsCl type), 2.29 per nm²", "note": "The clean boundary has 0.655 fΩ m² in r²SCAN.", "r²SCAN": 29.0, "PBEsol": 32.0, "LAK": 26.0}, {"member": "C as an interstitial at the Σ5 (210)[001] symmetric tilt boundary of Al3Sc (L12), 2.68 per nm²", "note": "The clean boundary has 1.54 fΩ m² in r²SCAN.", "r²SCAN": 58.0, "PBEsol": 58.0, "LAK": 58.0}, {"member": "C as an interstitial at the Σ5 (210)[001] symmetric tilt boundary of NiAl (CsCl type), 2.73 per nm²", "note": "The clean boundary has 0.817 fΩ m² in r²SCAN. In r²SCAN and PBEsol and LAK this cell or the clean one lacks the second, refined self-consistent run, so their difference is less sure.", "r²SCAN": -4.0, "PBEsol": -2.0, "LAK": -5.0}, {"member": "C as an interstitial at the Σ5 (210)[001] symmetric tilt boundary of RuAl (CsCl type), 2.51 per nm²", "note": "The clean boundary has 1.81 fΩ m² in r²SCAN. In r²SCAN and PBEsol and LAK this cell or the clean one lacks the second, refined self-consistent run, so their difference is less sure. In the transmission's longer slab r²SCAN leaves a force of 0.16 eV/Å on a relaxed atom.", "r²SCAN": 8.0, "PBEsol": 6.0, "LAK": 10.0}, {"member": "C as an interstitial at the Σ5 (310)[001] symmetric tilt boundary of Al3Sc (L12), 1.89 per nm²", "note": "The clean boundary has 1.79 fΩ m² in r²SCAN. In r²SCAN and PBEsol and LAK this cell or the clean one lacks the second, refined self-consistent run, so their difference is less sure.", "r²SCAN": 29.0, "PBEsol": 25.0, "LAK": 31.0}, {"member": "C as an interstitial at the Σ5 (310)[001] symmetric tilt boundary of CoSi2 (fluorite), 1.12 per nm²", "note": "The clean boundary has 2.35 fΩ m² in r²SCAN. Few or none of the search's random starts led straight to this form, so a lower one may well exist. In r²SCAN and PBEsol and LAK this cell or the clean one lacks the second, refined self-consistent run, so their difference is less sure.", "r²SCAN": 40.0, "PBEsol": 37.0, "LAK": 42.0}, {"member": "C as an interstitial at the Σ5 (310)[001] symmetric tilt boundary of CuAl2 (θ phase), 2.2 per nm²", "note": "The clean boundary has 0.502 fΩ m² in r²SCAN. Its disturbed atoms lie in separate layers, or spread over more than 9 Å, so it may include a fault beside the named boundary, and its values are those of the whole. In r²SCAN and PBEsol and LAK this cell or the clean one lacks the second, refined self-consistent run, so their difference is less sure.", "r²SCAN": 77.0, "PBEsol": 86.0, "LAK": 76.0}, {"member": "C as an interstitial at the Σ5 (310)[001] symmetric tilt boundary of NiAl (CsCl type), 3.86 per nm²", "note": "The clean boundary has 0.574 fΩ m² in r²SCAN.", "r²SCAN": 56.0, "PBEsol": 58.0, "LAK": 53.0}, {"member": "C as an interstitial at the Σ5 (310)[001] symmetric tilt boundary of RuAl (CsCl type), 3.55 per nm²", "note": "The clean boundary has 2.39 fΩ m² in r²SCAN. From its start at the searched site the grains slid by 0.8 Å, and neighbours' distances changed by up to 0.5 Å. So the boundary has changed its form, and the added resistance includes that. In r²SCAN and PBEsol and LAK this cell or the clean one lacks the second, refined self-consistent run, so their difference is less sure. In the transmission's longer slab r²SCAN leaves a force of 0.11 eV/Å on a relaxed atom.", "r²SCAN": -13.0, "PBEsol": -15.0, "LAK": -10.0}, {"member": "C as an interstitial at the Σ7 (321)[-111] symmetric tilt boundary of NiAl (CsCl type), 3.26 per nm²", "note": "The clean boundary has 0.739 fΩ m² in r²SCAN. In r²SCAN and PBEsol and LAK this cell or the clean one lacks the second, refined self-consistent run, so their difference is less sure.", "r²SCAN": 14.0, "PBEsol": 15.0, "LAK": 10.0}, {"member": "C as an interstitial at the Σ7 (321)[-111] symmetric tilt boundary of RuAl (CsCl type), 3.0 per nm²", "note": "The clean boundary has 1.12 fΩ m² in r²SCAN. The methods differ by more than twofold on what the guest adds, so its size is unsettled. In r²SCAN and PBEsol and LAK this cell or the clean one lacks the second, refined self-consistent run, so their difference is less sure.", "r²SCAN": -1.0, "PBEsol": 4.0, "LAK": -5.0}, {"member": "C as an interstitial at the Σ9 (221)[1-10] symmetric tilt boundary of CoSi2 (fluorite), 2.36 per nm²", "note": "The clean boundary has 1.98 fΩ m² in r²SCAN. In r²SCAN and PBEsol and LAK this cell or the clean one lacks the second, refined self-consistent run, so their difference is less sure.", "r²SCAN": -18.0, "PBEsol": -17.0, "LAK": -19.0}, {"member": "C as an interstitial at the Σ9 (221)[1-10] symmetric tilt boundary of NiAl (CsCl type), 4.06 per nm²", "note": "The clean boundary has 1.11 fΩ m² in r²SCAN. Few or none of the search's random starts led straight to this form, so a lower one may well exist. In r²SCAN and PBEsol and LAK this cell or the clean one lacks the second, refined self-consistent run, so their difference is less sure.", "r²SCAN": 9.0, "PBEsol": 11.0, "LAK": 8.0}, {"member": "C as an interstitial at the Σ9 (221)[1-10] symmetric tilt boundary of RuAl (CsCl type), 3.75 per nm²", "note": "The clean boundary has 0.85 fΩ m² in r²SCAN. From its start at the searched site the grains slid by 0.4 Å, and neighbours' distances changed by up to 0.3 Å. So the boundary has changed its form, and the added resistance includes that. In r²SCAN and PBEsol and LAK this cell or the clean one lacks the second, refined self-consistent run, so their difference is less sure.", "r²SCAN": 77.0, "PBEsol": 77.0, "LAK": 74.0}, {"member": "C at the (10-11)[1-210] symmetric tilt boundary of Ru (hcp), 2.53 per nm²", "note": "The clean boundary has 0.284 fΩ m² in r²SCAN. In r²SCAN and PBEsol and LAK this cell or the clean one lacks the second, refined self-consistent run, so their difference is less sure.", "r²SCAN": 62.0, "PBEsol": 63.0, "LAK": 61.0}, {"member": "C at the (10-12)[1-210] symmetric tilt boundary of Ru (hcp), 2.92 per nm²", "note": "The clean boundary has 0.544 fΩ m² in r²SCAN. In r²SCAN and PBEsol and LAK this cell or the clean one lacks the second, refined self-consistent run, so their difference is less sure. In the transmission's longer slab r²SCAN leaves a force of 0.13 eV/Å on a relaxed atom.", "r²SCAN": 0.0, "PBEsol": 0.0, "LAK": 0.0}, {"member": "C at the (10-13)[1-210] symmetric tilt boundary of Ru (hcp), 2.25 per nm²", "note": "The clean boundary has 0.319 fΩ m² in r²SCAN. In r²SCAN and PBEsol and LAK this cell or the clean one lacks the second, refined self-consistent run, so their difference is less sure. In the transmission's longer slab r²SCAN leaves a force of 0.14 eV/Å on a relaxed atom.", "r²SCAN": 8.0, "PBEsol": 7.0, "LAK": 9.0}, {"member": "C at the (11-21)[1-100] symmetric tilt boundary of Ru (hcp), 2.39 per nm²", "note": "The clean boundary has 0.396 fΩ m² in r²SCAN.", "r²SCAN": 37.0, "PBEsol": 36.0, "LAK": 37.0}, {"member": "C at the (11-22)[1-100] symmetric tilt boundary of Ru (hcp), 4.23 per nm²", "note": "The clean boundary has 0.392 fΩ m² in r²SCAN. In r²SCAN and PBEsol and LAK this cell or the clean one lacks the second, refined self-consistent run, so their difference is less sure.", "r²SCAN": 5.0, "PBEsol": 5.0, "LAK": 4.0}, {"member": "C at the (11-23)[1-100] symmetric tilt boundary of Ru (hcp), 3.63 per nm²", "note": "The clean boundary has 0.649 fΩ m² in r²SCAN. In r²SCAN and PBEsol and LAK this cell or the clean one lacks the second, refined self-consistent run, so their difference is less sure. In the transmission's longer slab r²SCAN leaves a force of 0.14 eV/Å on a relaxed atom.", "r²SCAN": -6.0, "PBEsol": -6.0, "LAK": -6.0}, {"member": "C at the (11-24)[1-100] symmetric tilt boundary of Ru (hcp), 3.1 per nm²", "note": "The clean boundary has 0.743 fΩ m² in r²SCAN. In r²SCAN and PBEsol and LAK this cell or the clean one lacks the second, refined self-consistent run, so their difference is less sure. In the transmission's longer slab r²SCAN leaves a force of 0.19 eV/Å on a relaxed atom.", "r²SCAN": -18.0, "PBEsol": -19.0, "LAK": -18.0}, {"member": "C at the (20-21)[1-210] symmetric tilt boundary of Ru (hcp), 4.18 per nm²", "note": "The clean boundary has 0.466 fΩ m² in r²SCAN. In r²SCAN and PBEsol and LAK this cell or the clean one lacks the second, refined self-consistent run, so their difference is less sure. In the transmission's longer slab r²SCAN leaves a force of 0.15 eV/Å on a relaxed atom.", "r²SCAN": 10.0, "PBEsol": 10.0, "LAK": 11.0}, {"member": "C at the (21-31) twin boundary of Ru (hcp), 3.21 per nm²", "note": "The clean boundary has 0.767 fΩ m² in r²SCAN. In r²SCAN and PBEsol and LAK this cell or the clean one lacks the second, refined self-consistent run, so their difference is less sure.", "r²SCAN": -7.0, "PBEsol": -7.0, "LAK": -8.0}, {"member": "C at the Σ11 (113)[1-10] symmetric tilt boundary of Ir (fcc), 2.72 per nm²", "note": "The clean boundary has 0.286 fΩ m² in r²SCAN. In PBEsol+SOC this cell or the clean one lacks the second, refined self-consistent run, so their difference is less sure.", "r²SCAN": 22.0, "PBEsol": 22.0, "LAK": 21.0, "PBEsol+SOC": 18.0}, {"member": "C at the Σ11 (113)[1-10] symmetric tilt boundary of Mo (bcc), 3.04 per nm²", "note": "The clean boundary has 0.858 fΩ m² in r²SCAN. In r²SCAN and PBEsol and LAK this cell or the clean one lacks the second, refined self-consistent run, so their difference is less sure. In the transmission's longer slab r²SCAN leaves a force of 0.17 eV/Å on a relaxed atom.", "r²SCAN": 8.0, "PBEsol": 8.0, "LAK": 8.0}, {"member": "C at the Σ11 (113)[1-10] symmetric tilt boundary of Rh (fcc), 2.78 per nm²", "note": "The clean boundary has 0.194 fΩ m² in r²SCAN.", "r²SCAN": 21.0, "PBEsol": 18.0, "LAK": 24.0}, {"member": "C at the Σ11 (332)[1-10] symmetric tilt boundary of Mo (bcc), 4.3 per nm²", "note": "The clean boundary has 0.914 fΩ m² in r²SCAN. In r²SCAN and PBEsol and LAK this cell or the clean one lacks the second, refined self-consistent run, so their difference is less sure. In the transmission's longer slab r²SCAN leaves a force of 0.13 eV/Å on a relaxed atom.", "r²SCAN": 14.0, "PBEsol": 12.0, "LAK": 15.0}, {"member": "C at the Σ11 (332)[1-10] symmetric tilt boundary of W (bcc), 4.25 per nm²", "note": "The clean boundary has 1.74 fΩ m² in r²SCAN. The methods differ by more than twofold on what the guest adds, so its size is unsettled. In r²SCAN and PBEsol and LAK and PBEsol+SOC this cell or the clean one lacks the second, refined self-consistent run, so their difference is less sure. In the transmission's longer slab r²SCAN leaves a force of 0.12 eV/Å on a relaxed atom.", "r²SCAN": -7.0, "PBEsol": -1.0, "LAK": -15.0, "PBEsol+SOC": -13.0}, {"member": "C at the Σ13 (431)[-111] symmetric tilt boundary of Mo (bcc), 3.95 per nm²", "note": "The clean boundary has 0.811 fΩ m² in r²SCAN. From its start at the searched site the grains slid by 0.4 Å, and neighbours' distances changed by up to 0.4 Å. So the boundary has changed its form, and the added resistance includes that. In r²SCAN and PBEsol and LAK this cell or the clean one lacks the second, refined self-consistent run, so their difference is less sure. In the transmission's longer slab r²SCAN leaves a force of 0.12 eV/Å on a relaxed atom.", "r²SCAN": 5.0, "PBEsol": 5.0, "LAK": 6.0}, {"member": "C at the Σ13 (431)[-111] symmetric tilt boundary of W (bcc), 3.91 per nm²", "note": "The clean boundary has 1.48 fΩ m² in r²SCAN. From its start at the searched site the grains slid by 0.4 Å, and neighbours' distances changed by up to 0.5 Å. So the boundary has changed its form, and the added resistance includes that. The methods differ by more than twofold on what the guest adds, so its size is unsettled. In r²SCAN and PBEsol and LAK and PBEsol+SOC this cell or the clean one lacks the second, refined self-consistent run, so their difference is less sure. In the transmission's longer slab r²SCAN leaves a force of 0.12 eV/Å on a relaxed atom.", "r²SCAN": 2.0, "PBEsol": 5.0, "LAK": -8.0, "PBEsol+SOC": 5.0}, {"member": "C at the Σ13 (510)[001] symmetric tilt boundary of Mo (bcc), 3.95 per nm²", "note": "The clean boundary has 0.588 fΩ m² in r²SCAN. In r²SCAN and PBEsol and LAK this cell or the clean one lacks the second, refined self-consistent run, so their difference is less sure.", "r²SCAN": 50.0, "PBEsol": 45.0, "LAK": 55.0}, {"member": "C at the Σ13 (510)[001] symmetric tilt boundary of W (bcc), 3.91 per nm²", "note": "The clean boundary has 0.788 fΩ m² in r²SCAN. In r²SCAN and PBEsol and LAK and PBEsol+SOC this cell or the clean one lacks the second, refined self-consistent run, so their difference is less sure.", "r²SCAN": 88.0, "PBEsol": 75.0, "LAK": 91.0, "PBEsol+SOC": 66.0}, {"member": "C at the Σ17 (530)[001] symmetric tilt boundary of Mo (bcc), 3.46 per nm²", "note": "The clean boundary has 0.861 fΩ m² in r²SCAN. From its start at the searched site the grains slid by 0.4 Å, and neighbours' distances changed by up to 0.4 Å. So the boundary has changed its form, and the added resistance includes that. In r²SCAN and PBEsol and LAK this cell or the clean one lacks the second, refined self-consistent run, so their difference is less sure.", "r²SCAN": -3.0, "PBEsol": -2.0, "LAK": -7.0}, {"member": "C at the Σ17 (530)[001] symmetric tilt boundary of W (bcc), 3.42 per nm²", "note": "The clean boundary has 1.55 fΩ m² in r²SCAN. From its start at the searched site the grains slid by 0.4 Å, and neighbours' distances changed by up to 0.4 Å. So the boundary has changed its form, and the added resistance includes that. In r²SCAN and PBEsol and LAK and PBEsol+SOC this cell or the clean one lacks the second, refined self-consistent run, so their difference is less sure. In the transmission's longer slab r²SCAN leaves a force of 0.13 eV/Å on a relaxed atom.", "r²SCAN": -18.0, "PBEsol": -14.0, "LAK": -22.0, "PBEsol+SOC": -13.0}, {"member": "C at the Σ19 (116)[1-10] symmetric tilt boundary of Mo (bcc), 3.27 per nm²", "note": "The clean boundary has 0.851 fΩ m² in r²SCAN. In r²SCAN and PBEsol and LAK this cell or the clean one lacks the second, refined self-consistent run, so their difference is less sure.", "r²SCAN": 5.0, "PBEsol": 3.0, "LAK": 6.0}, {"member": "C at the Σ19 (116)[1-10] symmetric tilt boundary of W (bcc), 3.23 per nm²", "note": "The clean boundary has 1.3 fΩ m² in r²SCAN. The methods differ by more than twofold on what the guest adds, so its size is unsettled. In r²SCAN and PBEsol and LAK and PBEsol+SOC this cell or the clean one lacks the second, refined self-consistent run, so their difference is less sure. In the transmission's longer slab r²SCAN leaves a force of 0.10 eV/Å on a relaxed atom.", "r²SCAN": -9.0, "PBEsol": -5.0, "LAK": -25.0, "PBEsol+SOC": -1.0}, {"member": "C at the Σ3 (110) twist boundary of Mo (bcc), 2.37 per nm²", "note": "The clean boundary has 0.76 fΩ m² in r²SCAN. In r²SCAN and PBEsol and LAK this cell or the clean one lacks the second, refined self-consistent run, so their difference is less sure.", "r²SCAN": 15.0, "PBEsol": 12.0, "LAK": 17.0}, {"member": "C at the Σ3 (110) twist boundary of W (bcc), 2.35 per nm²", "note": "The clean boundary has 1.51 fΩ m² in r²SCAN. The methods differ by more than twofold on what the guest adds, so its size is unsettled. In r²SCAN and PBEsol and LAK and PBEsol+SOC this cell or the clean one lacks the second, refined self-consistent run, so their difference is less sure.", "r²SCAN": -9.0, "PBEsol": -4.0, "LAK": -27.0, "PBEsol+SOC": -7.0}, {"member": "C at the Σ3 (111)[1-10] symmetric tilt boundary of Ir (fcc), 3.12 per nm²", "note": "The clean boundary has 0.0979 fΩ m² in r²SCAN. In r²SCAN the guest hardly binds to this boundary, if at all, so it wouldn't gather there. Its site lies 3.3 Å from the plane, inside a grain. In r²SCAN and PBEsol and LAK and PBEsol+SOC this cell or the clean one lacks the second, refined self-consistent run, so their difference is less sure.", "r²SCAN": 97.0, "PBEsol": 99.0, "LAK": 98.0, "PBEsol+SOC": 77.0}, {"member": "C at the Σ3 (111)[1-10] symmetric tilt boundary of Mo (bcc), 2.91 per nm²", "note": "The clean boundary has 0.787 fΩ m² in r²SCAN. In r²SCAN and PBEsol and LAK this cell or the clean one lacks the second, refined self-consistent run, so their difference is less sure.", "r²SCAN": 8.0, "PBEsol": 7.0, "LAK": 12.0}, {"member": "C at the Σ3 (111)[1-10] symmetric tilt boundary of Rh (fcc), 3.2 per nm²", "note": "The clean boundary has 0.0737 fΩ m² in r²SCAN. In r²SCAN the guest hardly binds to this boundary, if at all, so it wouldn't gather there. Its site lies 3.3 Å from the plane, inside a grain. In r²SCAN and PBEsol and LAK this cell or the clean one lacks the second, refined self-consistent run, so their difference is less sure.", "r²SCAN": 116.0, "PBEsol": 108.0, "LAK": 134.0}, {"member": "C at the Σ3 (111)[1-10] symmetric tilt boundary of W (bcc), 2.87 per nm²", "note": "The clean boundary has 1.47 fΩ m² in r²SCAN. The methods differ by more than twofold on what the guest adds, so its size is unsettled. In r²SCAN and PBEsol and LAK and PBEsol+SOC this cell or the clean one lacks the second, refined self-consistent run, so their difference is less sure.", "r²SCAN": -7.0, "PBEsol": -9.0, "LAK": -7.0, "PBEsol+SOC": -1.0}, {"member": "C at the Σ3 (112)[1-10] symmetric tilt boundary of Ir (fcc), 2.76 per nm²", "note": "The clean boundary has 0.575 fΩ m² in r²SCAN. In r²SCAN and PBEsol and LAK and PBEsol+SOC this cell or the clean one lacks the second, refined self-consistent run, so their difference is less sure.", "r²SCAN": -4.0, "PBEsol": -4.0, "LAK": -4.0, "PBEsol+SOC": -4.0}, {"member": "C at the Σ3 (112)[1-10] symmetric tilt boundary of Mo (bcc), 2.74 per nm²", "note": "The clean boundary has 0.653 fΩ m² in r²SCAN. In the transmission's longer slab r²SCAN leaves a force of 0.12 eV/Å on a relaxed atom. In LAK: the program didn't reach its target for the k-points.", "r²SCAN": 19.0, "PBEsol": 15.0, "LAK": 24.0}, {"member": "C at the Σ3 (112)[1-10] symmetric tilt boundary of Rh (fcc), 2.83 per nm²", "note": "The clean boundary has 0.368 fΩ m² in r²SCAN. In r²SCAN and PBEsol and LAK this cell or the clean one lacks the second, refined self-consistent run, so their difference is less sure.", "r²SCAN": 4.0, "PBEsol": 1.0, "LAK": 7.0}, {"member": "C at the Σ3 (112)[1-10] symmetric tilt boundary of W (bcc), 2.71 per nm²", "note": "The clean boundary has 0.995 fΩ m² in r²SCAN. In r²SCAN and PBEsol and LAK and PBEsol+SOC this cell or the clean one lacks the second, refined self-consistent run, so their difference is less sure. In the transmission's longer slab r²SCAN leaves a force of 0.11 eV/Å on a relaxed atom.", "r²SCAN": 23.0, "PBEsol": 17.0, "LAK": 25.0, "PBEsol+SOC": 15.0}, {"member": "C at the Σ5 (001) twist boundary of Ir (fcc), 2.71 per nm²", "note": "The clean boundary has 0.604 fΩ m² in r²SCAN. In r²SCAN and PBEsol and LAK and PBEsol+SOC this cell or the clean one lacks the second, refined self-consistent run, so their difference is less sure.", "r²SCAN": -3.0, "PBEsol": -4.0, "LAK": -2.0, "PBEsol+SOC": -2.0}, {"member": "C at the Σ5 (001) twist boundary of Mo (bcc), 2.01 per nm²", "note": "The clean boundary has 1.12 fΩ m² in r²SCAN. In r²SCAN and PBEsol and LAK this cell or the clean one lacks the second, refined self-consistent run, so their difference is less sure. In the transmission's longer slab r²SCAN leaves a force of 0.11 eV/Å on a relaxed atom.", "r²SCAN": 18.0, "PBEsol": 16.0, "LAK": 20.0}, {"member": "C at the Σ5 (001) twist boundary of Rh (fcc), 2.77 per nm²", "note": "The clean boundary has 0.398 fΩ m² in r²SCAN. In r²SCAN and PBEsol and LAK this cell or the clean one lacks the second, refined self-consistent run, so their difference is less sure.", "r²SCAN": 14.0, "PBEsol": 12.0, "LAK": 17.0}, {"member": "C at the Σ5 (001) twist boundary of W (bcc), 1.99 per nm²", "note": "The clean boundary has 2.02 fΩ m² in r²SCAN. In r²SCAN and PBEsol and LAK and PBEsol+SOC this cell or the clean one lacks the second, refined self-consistent run, so their difference is less sure. In the transmission's longer slab r²SCAN leaves a force of 0.12 eV/Å on a relaxed atom.", "r²SCAN": -1.0, "PBEsol": -3.0, "LAK": -5.0, "PBEsol+SOC": -6.0}, {"member": "C at the Σ5 (210)[001] symmetric tilt boundary of Ir (fcc), 3.03 per nm²", "note": "The clean boundary has 0.456 fΩ m² in r²SCAN. In r²SCAN and PBEsol and LAK and PBEsol+SOC this cell or the clean one lacks the second, refined self-consistent run, so their difference is less sure. In the transmission's longer slab r²SCAN leaves a force of 0.10 eV/Å on a relaxed atom.", "r²SCAN": 8.0, "PBEsol": 9.0, "LAK": 7.0, "PBEsol+SOC": 11.0}, {"member": "C at the Σ5 (210)[001] symmetric tilt boundary of Mo (bcc), 1.13 per nm²", "note": "The clean boundary has 0.946 fΩ m² in r²SCAN. In r²SCAN and PBEsol and LAK this cell or the clean one lacks the second, refined self-consistent run, so their difference is less sure.", "r²SCAN": -1.0, "PBEsol": -2.0, "LAK": 0.0}, {"member": "C at the Σ5 (210)[001] symmetric tilt boundary of Rh (fcc), 3.1 per nm²", "note": "The clean boundary has 0.309 fΩ m² in r²SCAN. In the transmission's longer slab r²SCAN leaves a force of 0.11 eV/Å on a relaxed atom.", "r²SCAN": 22.0, "PBEsol": 21.0, "LAK": 22.0}, {"member": "C at the Σ5 (210)[001] symmetric tilt boundary of W (bcc), 1.11 per nm²", "note": "The clean boundary has 1.41 fΩ m² in r²SCAN. In r²SCAN and PBEsol and LAK and PBEsol+SOC this cell or the clean one lacks the second, refined self-consistent run, so their difference is less sure. In the transmission's longer slab r²SCAN leaves a force of 0.14 eV/Å on a relaxed atom.", "r²SCAN": 9.0, "PBEsol": 7.0, "LAK": 11.0, "PBEsol+SOC": 6.0}, {"member": "C at the Σ5 (310)[001] symmetric tilt boundary of Ir (fcc), 4.28 per nm²", "note": "The clean boundary has 0.789 fΩ m² in r²SCAN. The methods differ by more than twofold on what the guest adds, so its size is unsettled. In r²SCAN and PBEsol and LAK and PBEsol+SOC this cell or the clean one lacks the second, refined self-consistent run, so their difference is less sure. In the transmission's longer slab r²SCAN leaves a force of 0.10 eV/Å on a relaxed atom.", "r²SCAN": 8.0, "PBEsol": 5.0, "LAK": 9.0, "PBEsol+SOC": 3.0}, {"member": "C at the Σ5 (310)[001] symmetric tilt boundary of Mo (bcc), 3.19 per nm²", "note": "The clean boundary has 0.666 fΩ m² in r²SCAN. From its start at the searched site the grains slid by 0.7 Å, and neighbours' distances changed by up to 0.6 Å. So the boundary has changed its form, and the added resistance includes that.", "r²SCAN": 57.0, "PBEsol": 60.0, "LAK": 53.0}, {"member": "C at the Σ5 (310)[001] symmetric tilt boundary of Rh (fcc), 4.38 per nm²", "note": "The clean boundary has 0.525 fΩ m² in r²SCAN. From its start at the searched site the grains slid by 0.5 Å, and neighbours' distances changed by up to 0.5 Å. So the boundary has changed its form, and the added resistance includes that. In r²SCAN and PBEsol and LAK this cell or the clean one lacks the second, refined self-consistent run, so their difference is less sure. In the transmission's longer slab r²SCAN leaves a force of 0.12 eV/Å on a relaxed atom.", "r²SCAN": 17.0, "PBEsol": 14.0, "LAK": 20.0}, {"member": "C at the Σ5 (310)[001] symmetric tilt boundary of W (bcc), 3.15 per nm²", "note": "The clean boundary has 1.13 fΩ m² in r²SCAN. From its start at the searched site the grains slid by 0.6 Å, and neighbours' distances changed by up to 0.2 Å. So the boundary has changed its form, and the added resistance includes that. In r²SCAN and PBEsol and LAK and PBEsol+SOC this cell or the clean one lacks the second, refined self-consistent run, so their difference is less sure.", "r²SCAN": 40.0, "PBEsol": 41.0, "LAK": 40.0, "PBEsol+SOC": 28.0}, {"member": "C at the Σ7 (0001) twist boundary of Ru (hcp), 2.26 per nm²", "note": "The clean boundary has 0.627 fΩ m² in r²SCAN. From its start at the searched site the grains slid by 0.6 Å, and neighbours' distances changed by up to 0.7 Å. So the boundary has changed its form, and the added resistance includes that. In r²SCAN and PBEsol and LAK this cell or the clean one lacks the second, refined self-consistent run, so their difference is less sure.", "r²SCAN": -7.0, "PBEsol": -7.0, "LAK": -7.0}, {"member": "C at the Σ7 (21-30)[0001] symmetric tilt boundary of Ru (hcp), 3.28 per nm²", "note": "The clean boundary has 0.576 fΩ m² in r²SCAN. In r²SCAN and PBEsol and LAK this cell or the clean one lacks the second, refined self-consistent run, so their difference is less sure.", "r²SCAN": 18.0, "PBEsol": 19.0, "LAK": 19.0}, {"member": "C at the Σ7 (321)[-111] symmetric tilt boundary of Ir (fcc), 3.62 per nm²", "note": "The clean boundary has 0.755 fΩ m² in r²SCAN. The methods differ by more than twofold on what the guest adds, so its size is unsettled. In r²SCAN and PBEsol and LAK and PBEsol+SOC this cell or the clean one lacks the second, refined self-consistent run, so their difference is less sure.", "r²SCAN": -11.0, "PBEsol": -9.0, "LAK": -13.0, "PBEsol+SOC": -6.0}, {"member": "C at the Σ7 (321)[-111] symmetric tilt boundary of Mo (bcc), 2.69 per nm²", "note": "The clean boundary has 0.767 fΩ m² in r²SCAN. From its start at the searched site the grains slid by 0.5 Å, and neighbours' distances changed by up to 0.2 Å. So the boundary has changed its form, and the added resistance includes that. In r²SCAN and PBEsol and LAK this cell or the clean one lacks the second, refined self-consistent run, so their difference is less sure. In the transmission's longer slab r²SCAN leaves a force of 0.11 eV/Å on a relaxed atom.", "r²SCAN": 8.0, "PBEsol": 5.0, "LAK": 10.0}, {"member": "C at the Σ7 (321)[-111] symmetric tilt boundary of Rh (fcc), 3.7 per nm²", "note": "The clean boundary has 0.503 fΩ m² in r²SCAN. In r²SCAN and PBEsol and LAK this cell or the clean one lacks the second, refined self-consistent run, so their difference is less sure.", "r²SCAN": -1.0, "PBEsol": 0.0, "LAK": -1.0}, {"member": "C at the Σ7 (321)[-111] symmetric tilt boundary of W (bcc), 2.66 per nm²", "note": "The clean boundary has 1.17 fΩ m² in r²SCAN. In r²SCAN and PBEsol and LAK and PBEsol+SOC this cell or the clean one lacks the second, refined self-consistent run, so their difference is less sure. In the transmission's longer slab r²SCAN leaves a force of 0.10 eV/Å on a relaxed atom.", "r²SCAN": 19.0, "PBEsol": 16.0, "LAK": 18.0, "PBEsol+SOC": 19.0}, {"member": "C at the Σ9 (114)[1-10] symmetric tilt boundary of Ir (fcc), 3.19 per nm²", "note": "The clean boundary has 0.55 fΩ m² in r²SCAN. Few or none of the search's random starts led straight to this form, so a lower one may well exist. In r²SCAN and PBEsol and LAK and PBEsol+SOC this cell or the clean one lacks the second, refined self-consistent run, so their difference is less sure.", "r²SCAN": 14.0, "PBEsol": 14.0, "LAK": 14.0, "PBEsol+SOC": 13.0}, {"member": "C at the Σ9 (114)[1-10] symmetric tilt boundary of Mo (bcc), 2.37 per nm²", "note": "The clean boundary has 0.891 fΩ m² in r²SCAN. In LAK: the program didn't reach its target for the k-points.", "r²SCAN": 9.0, "PBEsol": 9.0, "LAK": 10.0}, {"member": "C at the Σ9 (114)[1-10] symmetric tilt boundary of Rh (fcc), 3.26 per nm²", "note": "The clean boundary has 0.41 fΩ m² in r²SCAN. In r²SCAN and PBEsol and LAK this cell or the clean one lacks the second, refined self-consistent run, so their difference is less sure.", "r²SCAN": 31.0, "PBEsol": 31.0, "LAK": 32.0}, {"member": "C at the Σ9 (114)[1-10] symmetric tilt boundary of W (bcc), 2.35 per nm²", "note": "The clean boundary has 1.32 fΩ m² in r²SCAN. The methods differ by more than twofold on what the guest adds, so its size is unsettled. In r²SCAN and PBEsol and LAK and PBEsol+SOC this cell or the clean one lacks the second, refined self-consistent run, so their difference is less sure. In the transmission's longer slab r²SCAN leaves a force of 0.11 eV/Å on a relaxed atom.", "r²SCAN": 8.0, "PBEsol": 8.0, "LAK": 5.0, "PBEsol+SOC": 0.0}, {"member": "C at the Σ9 (221)[1-10] symmetric tilt boundary of Ir (fcc), 2.25 per nm²", "note": "The clean boundary has 0.634 fΩ m² in r²SCAN. In r²SCAN and PBEsol and LAK and PBEsol+SOC this cell or the clean one lacks the second, refined self-consistent run, so their difference is less sure.", "r²SCAN": 11.0, "PBEsol": 12.0, "LAK": 11.0, "PBEsol+SOC": 9.0}, {"member": "C at the Σ9 (221)[1-10] symmetric tilt boundary of Mo (bcc), 3.36 per nm²", "note": "The clean boundary has 0.894 fΩ m² in r²SCAN. In r²SCAN and PBEsol and LAK this cell or the clean one lacks the second, refined self-consistent run, so their difference is less sure.", "r²SCAN": 11.0, "PBEsol": 9.0, "LAK": 13.0}, {"member": "C at the Σ9 (221)[1-10] symmetric tilt boundary of Rh (fcc), 2.31 per nm²", "note": "The clean boundary has 0.404 fΩ m² in r²SCAN. In r²SCAN and PBEsol and LAK this cell or the clean one lacks the second, refined self-consistent run, so their difference is less sure.", "r²SCAN": 15.0, "PBEsol": 16.0, "LAK": 15.0}, {"member": "C in place of Si at the (011) twin boundary of NiSi (MnP type), 3.01 per nm²", "note": "The clean boundary has 1.84 fΩ m² in r²SCAN. In r²SCAN and PBEsol and LAK this cell or the clean one lacks the second, refined self-consistent run, so their difference is less sure.", "r²SCAN": 3.0, "PBEsol": 5.0, "LAK": 3.0}, {"member": "C in place of Si at the (011) twin boundary of TiSi2 (C54), 3.53 per nm²", "note": "The clean boundary has 0.824 fΩ m² in r²SCAN.", "r²SCAN": 21.0, "PBEsol": 20.0, "LAK": 21.0}, {"member": "C in place of Si at the (101) twin boundary of NiSi (MnP type), 1.98 per nm²", "note": "The clean boundary has 1.67 fΩ m² in r²SCAN. Few or none of the search's random starts led straight to this form, so a lower one may well exist. In r²SCAN and PBEsol and LAK this cell or the clean one lacks the second, refined self-consistent run, so their difference is less sure.", "r²SCAN": 43.0, "PBEsol": 41.0, "LAK": 45.0}, {"member": "C in place of Si at the (101) twin boundary of TiSi2 (C54), 2.49 per nm²", "note": "The clean boundary has 0.982 fΩ m² in r²SCAN. In r²SCAN and PBEsol and LAK this cell or the clean one lacks the second, refined self-consistent run, so their difference is less sure.", "r²SCAN": 30.0, "PBEsol": 27.0, "LAK": 31.0}, {"member": "C in place of Si at the (110) twin boundary of NiSi (MnP type), 2.94 per nm²", "note": "The clean boundary has 1.17 fΩ m² in r²SCAN.", "r²SCAN": 66.0, "PBEsol": 64.0, "LAK": 67.0}, {"member": "C in place of Si at the (111) twin boundary of NiSi (MnP type), 2.63 per nm²", "note": "The clean boundary has 1.55 fΩ m² in r²SCAN. The methods differ by more than twofold on what the guest adds, so its size is unsettled. In r²SCAN and PBEsol and LAK this cell or the clean one lacks the second, refined self-consistent run, so their difference is less sure.", "r²SCAN": 7.0, "PBEsol": 11.0, "LAK": 4.0}, {"member": "C in place of Si at the (113) twin boundary of TiSi2 (C54), 1.4 per nm²", "note": "The clean boundary has 1.67 fΩ m² in r²SCAN. In r²SCAN and PBEsol and LAK this cell or the clean one lacks the second, refined self-consistent run, so their difference is less sure.", "r²SCAN": -2.0, "PBEsol": -2.0, "LAK": -2.0}, {"member": "C in place of Si at the (131) twin boundary of TiSi2 (C54), 2.74 per nm²", "note": "The clean boundary has 1.94 fΩ m² in r²SCAN. In r²SCAN and PBEsol and LAK this cell or the clean one lacks the second, refined self-consistent run, so their difference is less sure.", "r²SCAN": 3.0, "PBEsol": 3.0, "LAK": 4.0}, {"member": "C in place of Si at the Σ11 (113)[1-10] symmetric tilt boundary of CoSi2 (fluorite), 2.13 per nm²", "note": "The clean boundary has 1.96 fΩ m² in r²SCAN.", "r²SCAN": 7.0, "PBEsol": 9.0, "LAK": 6.0}, {"member": "C in place of Si at the Σ3 (112)[1-10] symmetric tilt boundary of CoSi2 (fluorite), 2.89 per nm²", "note": "The clean boundary has 1.71 fΩ m² in r²SCAN. From its start at the searched site the grains slid by 0.1 Å, and neighbours' distances changed by up to 0.8 Å. So the boundary has changed its form, and the added resistance includes that. In r²SCAN and PBEsol and LAK this cell or the clean one lacks the second, refined self-consistent run, so their difference is less sure.", "r²SCAN": 58.0, "PBEsol": 60.0, "LAK": 58.0}, {"member": "C in place of Si at the Σ5 (310)[001] symmetric tilt boundary of CoSi2 (fluorite), 1.12 per nm²", "note": "The clean boundary has 2.35 fΩ m² in r²SCAN. Few or none of the search's random starts led straight to this form, so a lower one may well exist. In r²SCAN and PBEsol and LAK this cell or the clean one lacks the second, refined self-consistent run, so their difference is less sure.", "r²SCAN": 19.0, "PBEsol": 18.0, "LAK": 21.0}, {"member": "C in place of Si at the Σ9 (221)[1-10] symmetric tilt boundary of CoSi2 (fluorite), 2.36 per nm²", "note": "The clean boundary has 1.98 fΩ m² in r²SCAN. In r²SCAN and PBEsol and LAK this cell or the clean one lacks the second, refined self-consistent run, so their difference is less sure.", "r²SCAN": 28.0, "PBEsol": 28.0, "LAK": 27.0}], "agreement": {"margin": 3.0, "all methods": {"on_each_member's_sign": {"agree": 96, "disagree": 2, "too_close_to_tell": 21}, "on_each_pair's_order": {"agree": 6163, "disagree": 76, "too_close_to_tell": 782}}, "PBEsol against r²SCAN": {"on_each_member's_sign": {"agree": 100, "disagree": 0, "too_close_to_tell": 19}, "on_each_pair's_order": {"agree": 6310, "disagree": 7, "too_close_to_tell": 704}, "mean_difference": -2.06, "mean_absolute_difference_as_percent_of_the_mean_size": 5.8, "mean_absolute_difference_in_changes_between_members_as_percent_of_their_mean_size": 6.1}, "LAK against r²SCAN": {"on_each_member's_sign": {"agree": 105, "disagree": 0, "too_close_to_tell": 14}, "on_each_pair's_order": {"agree": 6378, "disagree": 13, "too_close_to_tell": 630}, "mean_difference": 0.882, "mean_absolute_difference_as_percent_of_the_mean_size": 4.4, "mean_absolute_difference_in_changes_between_members_as_percent_of_their_mean_size": 4.7}, "PBEsol+SOC against r²SCAN": {"on_each_member's_sign": {"agree": 15, "disagree": 0, "too_close_to_tell": 7}, "on_each_pair's_order": {"agree": 184, "disagree": 5, "too_close_to_tell": 42}, "mean_difference": -2.86, "mean_absolute_difference_as_percent_of_the_mean_size": 30.9, "mean_absolute_difference_in_changes_between_members_as_percent_of_their_mean_size": 30.1}}}]}